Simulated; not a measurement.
{"material": "Zr in hcp Co at 400 K", "family": "solutes at the grain boundaries of liners, plugs and other chip metals", "design": {"metal": "hcp Co", "solute": "Zr", "kelvin": 400}, "subject": "A solute's segregation to high-angle grain boundaries of a metal", "method": "The DFT code: r²SCAN with PAW at 420 eV and Gaussian smearing of 0.2 eV, extrapolated to none, with spin where the host is Co, and a starting spin on solutes that may keep one. One solute lies in a crystal of 96 to 128 atoms, or at one of three high-angle boundaries in a periodic bicrystal of 80 to 112. The learned potential PET-OMat (or PET-MAD, for Ti, and for O and F in Co, Mo and W) picks up to four sites at each, and DFT relaxes them. The boundaries' widths, the harmonic vibrations and the thermal expansion come from such a potential. White and Coghlan's isotherm combines the sites. Each energy is corrected, from DFT's stress, for the strain that the cell would release if the grain could swell or the boundary widen. The boundary's stiffness is the potential's.", "check_against_measurements": {"summary": "No usable free energy of one solute was found measured in any of these metals, so the checks are on others. On fourteen pairs in Cu, Ni, Al, Pt and Nb, the change between two solutes was 0.28 eV off, against 0.46 for predicting no change, and on ten in Fe it was 0.55 against 0.35, mostly since P and S were 1.1 and 0.7 eV too strong, with nearly every large change in the right direction. The measured values were about 0.6 of ours, so the error grows with the strength. Four pairs in hcp metals were checked, which is too few for a verdict. Ca and Y in Mg (−0.37 and −0.25 eV) were near the −0.32 and −0.27 that we derived from single boundaries' profiles (Mouhib 2024, whose own value from the peak is about −0.16, and Robson 2016). Co and Cr in Zr were too strong by 1.2 and 0.5 eV, against tracer diffusion's −0.07 and 0 (Corvalán Moya 2007), and the cause is unchecked. In an as-grown Ru film, which needn't be at equilibrium, one impurity that segregates in our calculation wasn't enriched at the boundaries (Wang and co-workers). Nothing checks the deepest site or the added volume, and the clean boundaries' energies, which the reports print, failed a check against hot metals, by threefold in W and Mo.", "properties": {"free energy of segregation to the boundaries": {"bar": "unchecked", "least_change_taken_as_resolved": "0.7 eV"}}, "failed": {"a clean boundary's energy": "an error in a change of 0.60 in the logarithm, against a bar of 0.30 and 0.50 for predicting no change"}}, "limits": "Three ordered boundaries stand for a polycrystal's. The sites fill independently, so solutes neither attract nor repel one another, beyond their own images 5 to 10 Å away. Whether the solute would dissolve or precipitate isn't tested. A site is set aside if the boundary rebuilds around it and stays so without the solute. In the small cell one grain can slide about 1 Å towards a solute. Such sites are kept, and their number is rough. A solute with no preference comes out near −0.05 eV, since the sites that are counted can make several monolayers. The boundaries in Ti, hcp Co and Au include twins or other boundaries of low energy, since some that are more general rebuild in the potential. r²SCAN in the DFT code gives hcp Co a fault of −75 mJ/m², against a measured 27 (Korner 1983), and magnetises Pd, which is held nonmagnetic here. The causes are unchecked. A solute with spin starts from one state in each cell, and no lower one is sought. In test cells of non-magnetic metals, of which only Cu's had a grain boundary, other starts lowered none by more than 0.13 eV, except Co in Au (0.7 eV). At the twist boundaries of Ti and hcp Co, the k-mesh lacks some of the cell's symmetry along its long axis, which the DFT code may warn of. The effect wasn't measured.", "values": [{"property": "volume that one dissolved atom adds", "value": 10.858, "unit": "Å³"}, {"property": "free energy of segregation to the boundaries", "value": -0.568, "unit": "eV"}, {"property": "segregation energy at the deepest site that was calculated", "value": -0.709, "unit": "eV"}], "free_energy_of_segregation_eV_by_kelvin": {"400": -0.568, "500": -0.568, "600": -0.568, "700": -0.568, "800": -0.569, "900": -0.571}, "report": "Co is hcp here, with a = 2.471 Å, c = 4.017 Å and a bulk modulus of 233 GPa, and is ferromagnetic, with 1.88 µB an atom.\nIn the grain, Zr (in place of one Co, 12 neighbours at 2.58–2.60 Å and the next at 3.44, -0.4 µB) changes the volume by +10.86 Å³, or +102% of one Co atom's. The learned potential PET-OMat relaxed that cell, and r²SCAN relaxed it further.\nThe energy to move one Zr from the grain to each site, without vibrations, so that a negative one attracts it. The learned potential PET-OMat picked and first relaxed these sites, and r²SCAN in the DFT code relaxed them further wherever its forces asked for that. A site's number names a place in that clean boundary, and is the same for every solute in this metal. Its count can take in other sites that are nearly alike.\n  (11-22) twin, clean 0.46 J/m² at 0 K:\n    -0.56 eV, counted as 19.8 sites/nm² (in place of one Co, 0.3 Å from site 1, with like sites only 2.31 Å apart, 11 neighbours at 2.47–2.73 Å and the next at 3.01, -0.4 µB)\n    -0.53 eV, counted as 9.9 sites/nm² (in place of one Co, 0.1 Å from site 3, with like sites only 2.48 Å apart, 12 neighbours at 2.58–2.70 Å and the next at 3.31, -0.4 µB)\n    -0.33 eV, counted as 19.8 sites/nm² (in place of one Co, 0.3 Å from site 2, with like sites only 2.46 Å apart, 12 neighbours at 2.54–2.76 Å and the next at 3.37, -0.4 µB)\n    Sites set aside, since the metal stayed rebuilt in the potential once the solute was gone: 2.\n  (10-13) twin, clean 0.31 J/m² at 0 K:\n    -0.71 eV, counted as 5.3 sites/nm² (in place of one Co, 0.1 Å from site 4, with like sites only 2.47 Å apart, 12 neighbours at 2.56–2.72 Å and the next at 3.36, -0.4 µB)\n    -0.19 eV, counted as 5.3 sites/nm² (in place of one Co, 0.2 Å from site 1, with like sites only 2.33 Å apart, 11 neighbours at 2.47–2.67 Å and the next at 3.27, -0.3 µB)\n    -0.17 eV, counted as 5.3 sites/nm² (in place of one Co, 0.2 Å from site 1, with like sites only 2.33 Å apart, 11 neighbours at 2.46–2.66 Å and the next at 3.27, -0.3 µB)\n  Σ7(0001) twist, clean 0.39 J/m² at 0 K:\n    -0.58 eV, counted as 8.1 sites/nm² (in place of one Co, 0.4 Å from site 1, with like sites only 2.26 Å apart, 16 neighbours at 2.40–3.08 Å and the next at 3.57, -0.3 µB)\n    Sites set aside, since the metal stayed rebuilt in the potential once the solute was gone: 1.\nTo the three boundaries together, at 400 K and a quarter of a monolayer, the free energy of segregation is -0.57 eV. It would be -0.56 without the vibrations and thermal expansion, which are the learned potential's, on the structures that it relaxed.\nThe isotherm gives every solute a lone atom's energy, even on neighbouring sites. If only every second one could fill where like sites are marked as close, and no site but those listed, the free energy would be -0.52 eV.", "cells": [{"cell": "clean grain", "dft_version": "0.2.0", "k_mesh": [7, 7, 5], "energy_eV": -492626.2541884353, "stress_GPa": [[-0.0817, 0.0, -0.0], [0.0, -0.0817, -0.0], [-0.0, -0.0, -0.3744]], "total_site_moment_bohr_magnetons": 180.86, "start_made_by": "the ideal lattice", "start_angstrom": {"symbols": ["Co", "Co", "Co", "Co", "Co", "Co", "Co", "Co", "Co", "Co", "Co", "Co", "Co", "Co", "Co", "Co", "Co", "Co", "Co", "Co", "Co", "Co", "Co", "Co", "Co", "Co", "Co", "Co", "Co", "Co", "Co", "Co", "Co", "Co", "Co", "Co", "Co", "Co", "Co", "Co", "Co", "Co", "Co", "Co", "Co", "Co", "Co", "Co", "Co", "Co", "Co", "Co", "Co", "Co", "Co", "Co", "Co", "Co", "Co", "Co", "Co", "Co", "Co", "Co", "Co", "Co", "Co", "Co", "Co", "Co", "Co", "Co", "Co", "Co", "Co", "Co", "Co", "Co", "Co", "Co", "Co", "Co", "Co", "Co", "Co", "Co", "Co", "Co", "Co", "Co", "Co", "Co", "Co", "Co", "Co", "Co"], "cell": [[9.8848, 0.0, 0.0], [-4.9424, 8.560488, 0.0], [0.0, 0.0, 12.0507]], "positions": [[0.0, 0.0, 0.0], [0.0, 1.426748, 2.00845], [0.0, 0.0, 4.0169], [0.0, 1.426748, 6.02535], [0.0, 0.0, 8.0338], [0.0, 1.426748, 10.04225], [-1.2356, 2.140122, 0.0], [-1.2356, 3.56687, 2.00845], [-1.2356, 2.140122, 4.0169], [-1.2356, 3.56687, 6.02535], [-1.2356, 2.140122, 8.0338], [-1.2356, 3.56687, 10.04225], [-2.4712, 4.280244, 0.0], [-2.4712, 5.706992, 2.00845], [-2.4712, 4.280244, 4.0169], [-2.4712, 5.706992, 6.02535], [-2.4712, 4.280244, 8.0338], [-2.4712, 5.706992, 10.04225], [-3.7068, 6.420366, 0.0], [-3.7068, 7.847114, 2.00845], [-3.7068, 6.420366, 4.0169], [-3.7068, 7.847114, 6.02535], [-3.7068, 6.420366, 8.0338], [-3.7068, 7.847114, 10.04225], [2.4712, 0.0, 0.0], [2.4712, 1.426748, 2.00845], [2.4712, 0.0, 4.0169], [2.4712, 1.426748, 6.02535], [2.4712, 0.0, 8.0338], [2.4712, 1.426748, 10.04225], [1.2356, 2.140122, 0.0], [1.2356, 3.56687, 2.00845], [1.2356, 2.140122, 4.0169], [1.2356, 3.56687, 6.02535], [1.2356, 2.140122, 8.0338], [1.2356, 3.56687, 10.04225], [0.0, 4.280244, 0.0], [0.0, 5.706992, 2.00845], [0.0, 4.280244, 4.0169], [0.0, 5.706992, 6.02535], [0.0, 4.280244, 8.0338], [0.0, 5.706992, 10.04225], [-1.2356, 6.420366, 0.0], [-1.2356, 7.847114, 2.00845], [-1.2356, 6.420366, 4.0169], [-1.2356, 7.847114, 6.02535], [-1.2356, 6.420366, 8.0338], [-1.2356, 7.847114, 10.04225], [4.9424, 0.0, 0.0], [4.9424, 1.426748, 2.00845], [4.9424, 0.0, 4.0169], [4.9424, 1.426748, 6.02535], [4.9424, 0.0, 8.0338], [4.9424, 1.426748, 10.04225], [3.7068, 2.140122, 0.0], [3.7068, 3.56687, 2.00845], [3.7068, 2.140122, 4.0169], [3.7068, 3.56687, 6.02535], [3.7068, 2.140122, 8.0338], [3.7068, 3.56687, 10.04225], [2.4712, 4.280244, 0.0], [2.4712, 5.706992, 2.00845], [2.4712, 4.280244, 4.0169], [2.4712, 5.706992, 6.02535], [2.4712, 4.280244, 8.0338], [2.4712, 5.706992, 10.04225], [1.2356, 6.420366, 0.0], [1.2356, 7.847114, 2.00845], [1.2356, 6.420366, 4.0169], [1.2356, 7.847114, 6.02535], [1.2356, 6.420366, 8.0338], [1.2356, 7.847114, 10.04225], [7.4136, 0.0, 0.0], [7.4136, 1.426748, 2.00845], [7.4136, 0.0, 4.0169], [7.4136, 1.426748, 6.02535], [7.4136, 0.0, 8.0338], [7.4136, 1.426748, 10.04225], [6.178, 2.140122, 0.0], [6.178, 3.56687, 2.00845], [6.178, 2.140122, 4.0169], [6.178, 3.56687, 6.02535], [6.178, 2.140122, 8.0338], [6.178, 3.56687, 10.04225], [4.9424, 4.280244, 0.0], [4.9424, 5.706992, 2.00845], [4.9424, 4.280244, 4.0169], [4.9424, 5.706992, 6.02535], [4.9424, 4.280244, 8.0338], [4.9424, 5.706992, 10.04225], [3.7068, 6.420366, 0.0], [3.7068, 7.847114, 2.00845], [3.7068, 6.420366, 4.0169], [3.7068, 7.847114, 6.02535], [3.7068, 6.420366, 8.0338], [3.7068, 7.847114, 10.04225]]}, "relaxed_by_dft_angstrom": {"symbols": ["Co", "Co", "Co", "Co", "Co", "Co", "Co", "Co", "Co", "Co", "Co", "Co", "Co", "Co", "Co", "Co", "Co", "Co", "Co", "Co", "Co", "Co", "Co", "Co", "Co", "Co", "Co", "Co", "Co", "Co", "Co", "Co", "Co", "Co", "Co", "Co", "Co", "Co", "Co", "Co", "Co", "Co", "Co", "Co", "Co", "Co", "Co", "Co", "Co", "Co", "Co", "Co", "Co", "Co", "Co", "Co", "Co", "Co", "Co", "Co", "Co", "Co", "Co", "Co", "Co", "Co", "Co", "Co", "Co", "Co", "Co", "Co", "Co", "Co", "Co", "Co", "Co", "Co", "Co", "Co", "Co", "Co", "Co", "Co", "Co", "Co", "Co", "Co", "Co", "Co", "Co", "Co", "Co", "Co", "Co", "Co"], "cell": [[9.8848, 0.0, 0.0], [-4.9424, 8.560488, 0.0], [0.0, 0.0, 12.0507]], "positions": [[-0.0, 0.0, -0.0], [-0.0, 1.426748, 2.00845], [-0.0, 0.0, 4.0169], [-0.0, 1.426748, 6.02535], [-0.0, 0.0, 8.0338], [-0.0, 1.426748, 10.04225], [-1.2356, 2.140122, -0.0], [-1.2356, 3.56687, 2.00845], [-1.2356, 2.140122, 4.0169], [-1.2356, 3.56687, 6.02535], [-1.2356, 2.140122, 8.0338], [-1.2356, 3.56687, 10.04225], [-2.4712, 4.280244, -0.0], [-2.4712, 5.706992, 2.00845], [-2.4712, 4.280244, 4.0169], [-2.4712, 5.706992, 6.02535], [-2.4712, 4.280244, 8.0338], [-2.4712, 5.706992, 10.04225], [-3.7068, 6.420366, -0.0], [-3.7068, 7.847114, 2.00845], [-3.7068, 6.420366, 4.0169], [-3.7068, 7.847114, 6.02535], [-3.7068, 6.420366, 8.0338], [-3.7068, 7.847114, 10.04225], [2.4712, 0.0, -0.0], [2.4712, 1.426748, 2.00845], [2.4712, 0.0, 4.0169], [2.4712, 1.426748, 6.02535], [2.4712, 0.0, 8.0338], [2.4712, 1.426748, 10.04225], [1.2356, 2.140122, -0.0], [1.2356, 3.56687, 2.00845], [1.2356, 2.140122, 4.0169], [1.2356, 3.56687, 6.02535], [1.2356, 2.140122, 8.0338], [1.2356, 3.56687, 10.04225], [-0.0, 4.280244, -0.0], [-0.0, 5.706992, 2.00845], [-0.0, 4.280244, 4.0169], [-0.0, 5.706992, 6.02535], [-0.0, 4.280244, 8.0338], [-0.0, 5.706992, 10.04225], [-1.2356, 6.420366, -0.0], [-1.2356, 7.847114, 2.00845], [-1.2356, 6.420366, 4.0169], [-1.2356, 7.847114, 6.02535], [-1.2356, 6.420366, 8.0338], [-1.2356, 7.847114, 10.04225], [4.9424, 0.0, -0.0], [4.9424, 1.426748, 2.00845], [4.9424, 0.0, 4.0169], [4.9424, 1.426748, 6.02535], [4.9424, 0.0, 8.0338], [4.9424, 1.426748, 10.04225], [3.7068, 2.140122, -0.0], [3.7068, 3.56687, 2.00845], [3.7068, 2.140122, 4.0169], [3.7068, 3.56687, 6.02535], [3.7068, 2.140122, 8.0338], [3.7068, 3.56687, 10.04225], [2.4712, 4.280244, -0.0], [2.4712, 5.706992, 2.00845], [2.4712, 4.280244, 4.0169], [2.4712, 5.706992, 6.02535], [2.4712, 4.280244, 8.0338], [2.4712, 5.706992, 10.04225], [1.2356, 6.420366, -0.0], [1.2356, 7.847114, 2.00845], [1.2356, 6.420366, 4.0169], [1.2356, 7.847114, 6.02535], [1.2356, 6.420366, 8.0338], [1.2356, 7.847114, 10.04225], [7.4136, 0.0, -0.0], [7.4136, 1.426748, 2.00845], [7.4136, 0.0, 4.0169], [7.4136, 1.426748, 6.02535], [7.4136, 0.0, 8.0338], [7.4136, 1.426748, 10.04225], [6.178, 2.140122, -0.0], [6.178, 3.56687, 2.00845], [6.178, 2.140122, 4.0169], [6.178, 3.56687, 6.02535], [6.178, 2.140122, 8.0338], [6.178, 3.56687, 10.04225], [4.9424, 4.280244, -0.0], [4.9424, 5.706992, 2.00845], [4.9424, 4.280244, 4.0169], [4.9424, 5.706992, 6.02535], [4.9424, 4.280244, 8.0338], [4.9424, 5.706992, 10.04225], [3.7068, 6.420366, -0.0], [3.7068, 7.847114, 2.00845], [3.7068, 6.420366, 4.0169], [3.7068, 7.847114, 6.02535], [3.7068, 6.420366, 8.0338], [3.7068, 7.847114, 10.04225]]}}, {"cell": "grain with one Zr", "site": "in place of one Co, 12 neighbours at 2.58–2.60 Å and the next at 3.44, -0.4 µB", "energy_from_the_grain_eV": 0.0, "dft_version": "0.2.0", "k_mesh": [7, 7, 5], "energy_eV": -491688.99588609656, "stress_GPa": [[-2.4564, -0.0, -0.0], [-0.0, -2.4564, -0.0], [-0.0, -0.0, -3.0554]], "total_site_moment_bohr_magnetons": 177.0, "start_made_by": "relaxation in the learned potential PET-OMat", "start_angstrom": {"symbols": ["Zr", "Co", "Co", "Co", "Co", "Co", "Co", "Co", "Co", "Co", "Co", "Co", "Co", "Co", "Co", "Co", "Co", "Co", "Co", "Co", "Co", "Co", "Co", "Co", "Co", "Co", "Co", "Co", "Co", "Co", "Co", "Co", "Co", "Co", "Co", "Co", "Co", "Co", "Co", "Co", "Co", "Co", "Co", "Co", "Co", "Co", "Co", "Co", "Co", "Co", "Co", "Co", "Co", "Co", "Co", "Co", "Co", "Co", "Co", "Co", "Co", "Co", "Co", "Co", "Co", "Co", "Co", "Co", "Co", "Co", "Co", "Co", "Co", "Co", "Co", "Co", "Co", "Co", "Co", "Co", "Co", "Co", "Co", "Co", "Co", "Co", "Co", "Co", "Co", "Co", "Co", "Co", "Co", "Co", "Co", "Co"], "cell": [[9.8848, 0.0, 0.0], [-4.9424, 8.560488, 0.0], [0.0, 0.0, 12.0507]], "positions": [[0.000944, 0.003897, 0.004883], [0.000944, 1.491645, 2.117276], [0.000944, 0.003897, 4.032407], [0.000944, 1.433058, 6.030233], [0.000944, 0.003897, 8.02806], [0.000944, 1.491645, 9.94319], [-1.272745, 2.230667, 0.004883], [-1.236109, 3.581939, 2.029292], [-1.249223, 2.150315, 4.045854], [-1.233809, 3.576925, 6.030233], [-1.249223, 2.150315, 8.014612], [-1.236109, 3.581939, 10.031174], [-2.464142, 4.287671, 0.004883], [-2.461307, 5.704045, 2.029292], [-2.472832, 4.282653, 4.028623], [-2.4645, 5.708543, 6.030233], [-2.472832, 4.282653, 8.031844], [-2.461307, 5.704045, 10.031174], [-3.649861, 6.347952, 0.004883], [-3.653028, 7.820511, 2.117276], [-3.707687, 6.408499, 4.045854], [-3.703766, 7.849804, 6.030233], [-3.707687, 6.408499, 8.014612], [-3.653028, 7.820511, 9.94319], [2.566229, -0.006441, 0.004883], [2.452127, 1.419088, 1.993354], [2.48488, 0.013364, 4.045854], [2.479104, 1.434663, 6.030233], [2.48488, 0.013364, 8.014612], [2.452127, 1.419088, 10.067112], [1.274633, 2.230667, 0.004883], [1.237997, 3.581939, 2.029292], [1.251111, 2.150315, 4.045854], [1.235697, 3.576925, 6.030233], [1.251111, 2.150315, 8.014612], [1.237997, 3.581939, 10.031174], [0.000944, 4.293705, 0.004883], [0.000944, 5.710889, 2.019195], [0.000944, 4.285025, 4.02738], [0.000944, 5.710889, 6.030233], [0.000944, 4.285025, 8.033087], [0.000944, 5.710889, 10.041271], [-1.226373, 6.419481, 0.004883], [-1.224254, 7.846683, 2.029292], [-1.23389, 6.42382, 4.02738], [-1.229746, 7.847198, 6.030233], [-1.23389, 6.42382, 8.033087], [-1.224254, 7.846683, 10.031174], [4.943344, -0.003164, 0.004883], [4.943344, 1.428274, 2.013346], [4.943344, 0.006871, 4.028623], [4.943344, 1.433681, 6.030233], [4.943344, 0.006871, 8.031844], [4.943344, 1.428274, 10.04712], [3.714699, 2.148034, 0.004883], [3.705691, 3.571952, 2.013346], [3.709013, 2.144751, 4.0128], [3.710374, 3.569248, 6.030233], [3.709013, 2.144751, 8.047666], [3.705691, 3.571952, 10.04712], [2.46603, 4.287671, 0.004883], [2.463195, 5.704045, 2.029292], [2.47472, 4.282653, 4.028623], [2.466388, 5.708543, 6.030233], [2.47472, 4.282653, 8.031844], [2.463195, 5.704045, 10.031174], [1.228261, 6.419481, 0.004883], [1.226143, 7.846683, 2.029292], [1.235778, 6.42382, 4.02738], [1.231634, 7.847198, 6.030233], [1.235778, 6.42382, 8.033087], [1.226143, 7.846683, 10.031174], [7.32046, -0.006441, 0.004883], [7.434561, 1.419088, 1.993354], [7.401808, 0.013364, 4.045854], [7.407584, 1.434663, 6.030233], [7.401808, 0.013364, 8.014612], [7.434561, 1.419088, 10.067112], [6.171989, 2.148034, 0.004883], [6.180997, 3.571952, 2.013346], [6.177675, 2.144751, 4.0128], [6.176314, 3.569248, 6.030233], [6.177675, 2.144751, 8.047666], [6.180997, 3.571952, 10.04712], [4.943344, 4.27611, 0.004883], [4.943344, 5.734002, 1.993354], [4.943344, 4.282676, 4.0128], [4.943344, 5.702852, 6.030233], [4.943344, 4.282676, 8.047666], [4.943344, 5.734002, 10.067112], [3.651749, 6.347952, 0.004883], [3.654916, 7.820511, 2.117276], [3.709575, 6.408499, 4.045854], [3.705654, 7.849804, 6.030233], [3.709575, 6.408499, 8.014612], [3.654916, 7.820511, 9.94319]]}, "relaxed_by_dft_angstrom": {"symbols": ["Zr", "Co", "Co", "Co", "Co", "Co", "Co", "Co", "Co", "Co", "Co", "Co", "Co", "Co", "Co", "Co", "Co", "Co", "Co", "Co", "Co", "Co", "Co", "Co", "Co", "Co", "Co", "Co", "Co", "Co", "Co", "Co", "Co", "Co", "Co", "Co", "Co", "Co", "Co", "Co", "Co", "Co", "Co", "Co", "Co", "Co", "Co", "Co", "Co", "Co", "Co", "Co", "Co", "Co", "Co", "Co", "Co", "Co", "Co", "Co", "Co", "Co", "Co", "Co", "Co", "Co", "Co", "Co", "Co", "Co", "Co", "Co", "Co", "Co", "Co", "Co", "Co", "Co", "Co", "Co", "Co", "Co", "Co", "Co", "Co", "Co", "Co", "Co", "Co", "Co", "Co", "Co", "Co", "Co", "Co", "Co"], "cell": [[9.8848, 0.0, 0.0], [-4.9424, 8.560488, 0.0], [0.0, 0.0, 12.0507]], "positions": [[0.000944, 0.003897, 0.004883], [0.000944, 1.493749, 2.137352], [0.000944, 0.003897, 4.032191], [0.000944, 1.43902, 6.030233], [0.000944, 0.003897, 8.028276], [0.000944, 1.493749, 9.923114], [-1.274311, 2.244684, 0.004883], [-1.23738, 3.585986, 2.02645], [-1.253117, 2.152139, 4.049703], [-1.231461, 3.579373, 6.030233], [-1.253117, 2.152139, 8.010764], [-1.23738, 3.585986, 10.034016], [-2.465126, 4.287103, 0.004883], [-2.458438, 5.70092, 2.02645], [-2.47393, 4.28202, 4.034478], [-2.461205, 5.709353, 6.030233], [-2.47393, 4.28202, 8.025988], [-2.458438, 5.70092, 10.034016], [-3.638505, 6.339588, 0.004883], [-3.651206, 7.819458, 2.137352], [-3.708054, 6.404215, 4.049703], [-3.698602, 7.846823, 6.030233], [-3.708054, 6.404215, 8.010764], [-3.651206, 7.819458, 9.923114], [2.57915, -0.012093, 0.004883], [2.440415, 1.412326, 1.979687], [2.488407, 0.015824, 4.049703], [2.479607, 1.434954, 6.030233], [2.488407, 0.015824, 8.010764], [2.440415, 1.412326, 10.080779], [1.276199, 2.244684, 0.004883], [1.239268, 3.585986, 2.02645], [1.255005, 2.152139, 4.049703], [1.233349, 3.579373, 6.030233], [1.255005, 2.152139, 8.010764], [1.239268, 3.585986, 10.034016], [0.000944, 4.308863, 0.004883], [0.000944, 5.710889, 2.033534], [0.000944, 4.281215, 4.031313], [0.000944, 5.710889, 6.030233], [0.000944, 4.281215, 8.029154], [0.000944, 5.710889, 10.026932], [-1.213246, 6.411902, 0.004883], [-1.220114, 7.84576, 2.02645], [-1.23719, 6.425725, 4.031313], [-1.2288, 7.84394, 6.030233], [-1.23719, 6.425725, 8.029154], [-1.220114, 7.84576, 10.034016], [4.943344, -0.002027, 0.004883], [4.943344, 1.429849, 2.015664], [4.943344, 0.008139, 4.034478], [4.943344, 1.433196, 6.030233], [4.943344, 0.008139, 8.025988], [4.943344, 1.429849, 10.044802], [3.719972, 2.151079, 0.004883], [3.707055, 3.571164, 2.015664], [3.711259, 2.146048, 4.007019], [3.709953, 3.569491, 6.030233], [3.711259, 2.146048, 8.053447], [3.707055, 3.571164, 10.044802], [2.467014, 4.287103, 0.004883], [2.460326, 5.70092, 2.02645], [2.475818, 4.28202, 4.034478], [2.463093, 5.709353, 6.030233], [2.475818, 4.28202, 8.025988], [2.460326, 5.70092, 10.034016], [1.215134, 6.411902, 0.004883], [1.222002, 7.84576, 2.02645], [1.239078, 6.425725, 4.031313], [1.230688, 7.84394, 6.030233], [1.239078, 6.425725, 8.029154], [1.222002, 7.84576, 10.034016], [7.307538, -0.012093, 0.004883], [7.446273, 1.412326, 1.979687], [7.398281, 0.015824, 4.049703], [7.407081, 1.434954, 6.030233], [7.398281, 0.015824, 8.010764], [7.446273, 1.412326, 10.080779], [6.166716, 2.151079, 0.004883], [6.179633, 3.571164, 2.015664], [6.17543, 2.146048, 4.007019], [6.176735, 3.569491, 6.030233], [6.17543, 2.146048, 8.053447], [6.179633, 3.571164, 10.044802], [4.943344, 4.270021, 0.004883], [4.943344, 5.747526, 1.979687], [4.943344, 4.280083, 4.007019], [4.943344, 5.702271, 6.030233], [4.943344, 4.280083, 8.053447], [4.943344, 5.747526, 10.080779], [3.640393, 6.339588, 0.004883], [3.653094, 7.819458, 2.137352], [3.709942, 6.404215, 4.049703], [3.700491, 7.846823, 6.030233], [3.709942, 6.404215, 8.010764], [3.653094, 7.819458, 9.923114]]}}, {"cell": "clean (11-22) twin boundary", "dft_version": "0.2.0", "k_mesh": [5, 5, 2], "energy_eV": -410519.5424346271, "stress_GPa": [[1.3604, -0.0, -0.0], [-0.0, 0.4799, -0.1752], [-0.0, -0.1752, 0.0908]], "total_site_moment_bohr_magnetons": 152.52, "start_made_by": "relaxation in the learned potential PET-OMat", "start_angstrom": {"symbols": ["Co", "Co", "Co", "Co", "Co", "Co", "Co", "Co", "Co", "Co", "Co", "Co", "Co", "Co", "Co", "Co", "Co", "Co", "Co", "Co", "Co", "Co", "Co", "Co", "Co", "Co", "Co", "Co", "Co", "Co", "Co", "Co", "Co", "Co", "Co", "Co", "Co", "Co", "Co", "Co", "Co", "Co", "Co", "Co", "Co", "Co", "Co", "Co", "Co", "Co", "Co", "Co", "Co", "Co", "Co", "Co", "Co", "Co", "Co", "Co", "Co", "Co", "Co", "Co", "Co", "Co", "Co", "Co", "Co", "Co", "Co", "Co", "Co", "Co", "Co", "Co", "Co", "Co", "Co", "Co"], "cell": [[4.280244, 4.716176, -0.0], [-4.280244, 4.716176, -0.0], [0.0, 0.786029, 21.322806]], "positions": [[0.723944, 2.575243, 16.57412], [1.429356, 4.933331, 16.57412], [-1.423323, 6.639956, 17.659697], [-0.703622, 8.998044, 17.659697], [-3.556902, 5.983425, 18.693677], [1.429957, 3.625337, 18.693677], [2.86173, 5.321001, 19.757704], [-0.70843, 7.679089, 19.757704], [0.722395, 4.665199, 20.803039], [-2.849339, 7.023287, 20.803039], [2.862517, 3.218918, 0.538792], [-0.709217, 5.577006, 0.538792], [0.721608, 2.563116, 1.584127], [-2.848552, 4.921204, 1.584127], [-1.41678, 6.616868, 2.648154], [3.570079, 4.25878, 2.648154], [0.716799, 1.244161, 3.682134], [1.4365, 3.602249, 3.682134], [-1.416178, 5.308874, 4.767712], [-0.710766, 7.666962, 4.767712], [3.580911, 5.60091, 15.579038], [-1.427612, 7.958998, 15.579038], [0.703545, 3.863299, 14.423604], [-2.830489, 6.221387, 14.423604], [-1.425213, 7.945922, 13.262714], [-0.701731, 5.587834, 13.262714], [0.724181, 2.568097, 12.275909], [1.429119, 4.926185, 12.275909], [-1.421159, 6.626844, 11.177672], [-0.705785, 8.984932, 11.177672], [0.718963, 1.257273, 10.164159], [1.434337, 3.615361, 10.164159], [-1.415941, 5.31602, 9.065922], [-0.711003, 7.674108, 9.065922], [0.714909, 4.65437, 8.079118], [1.438391, 2.296283, 8.079118], [2.843667, 4.020818, 6.918227], [-0.690367, 6.378906, 6.918227], [1.440789, 2.283207, 5.762793], [-3.567734, 4.641295, 5.762793], [0.723944, 7.291419, 16.57412], [-2.850888, 4.933331, 16.57412], [2.856921, 6.639956, 17.659697], [-0.703622, 4.281868, 17.659697], [0.723342, 5.983425, 18.693677], [1.429957, 8.341513, 18.693677], [-1.418514, 5.321001, 19.757704], [-0.70843, 2.962913, 19.757704], [0.722395, 9.381375, 20.803039], [1.430905, 7.023287, 20.803039], [-1.417727, 3.218918, 0.538792], [-0.709217, 0.86083, 0.538792], [0.721608, 7.279292, 1.584127], [1.431692, 4.921204, 1.584127], [-1.41678, 1.900692, 2.648154], [-0.710165, 4.25878, 2.648154], [0.716799, 5.960337, 3.682134], [-2.843743, 3.602249, 3.682134], [2.864065, 5.308874, 4.767712], [-0.710766, 2.950786, 4.767712], [-0.699333, 5.60091, 15.579038], [-1.427612, 3.242822, 15.579038], [0.703545, 8.579475, 14.423604], [1.449755, 6.221387, 14.423604], [-1.425213, 3.229747, 13.262714], [3.578513, 5.587834, 13.262714], [0.724181, 7.284273, 12.275909], [-2.851125, 4.926185, 12.275909], [2.859085, 6.626844, 11.177672], [-0.705785, 4.268756, 11.177672], [0.718963, 5.973449, 10.164159], [-2.845907, 3.615361, 10.164159], [2.864303, 5.31602, 9.065922], [-0.711003, 2.957932, 9.065922], [-3.565335, 4.65437, 8.079118], [1.438391, 7.012458, 8.079118], [-1.436577, 4.020818, 6.918227], [-0.690367, 1.66273, 6.918227], [1.440789, 6.999383, 5.762793], [0.71251, 4.641295, 5.762793]]}, "relaxed_by_dft_angstrom": {"symbols": ["Co", "Co", "Co", "Co", "Co", "Co", "Co", "Co", "Co", "Co", "Co", "Co", "Co", "Co", "Co", "Co", "Co", "Co", "Co", "Co", "Co", "Co", "Co", "Co", "Co", "Co", "Co", "Co", "Co", "Co", "Co", "Co", "Co", "Co", "Co", "Co", "Co", "Co", "Co", "Co", "Co", "Co", "Co", "Co", "Co", "Co", "Co", "Co", "Co", "Co", "Co", "Co", "Co", "Co", "Co", "Co", "Co", "Co", "Co", "Co", "Co", "Co", "Co", "Co", "Co", "Co", "Co", "Co", "Co", "Co", "Co", "Co", "Co", "Co", "Co", "Co", "Co", "Co", "Co", "Co"], "cell": [[4.280244, 4.716176, 0.0], [-4.280244, 4.716176, 0.0], [0.0, 0.786029, 21.322806]], "positions": [[0.732962, 2.529974, 16.562484], [1.420337, 4.888062, 16.562484], [-1.426936, 6.599823, 17.658093], [-0.700009, 8.957911, 17.658093], [-3.56011, 5.962594, 18.68955], [1.433165, 3.604506, 18.68955], [2.861705, 5.31477, 19.758347], [-0.708406, 7.672858, 19.758347], [0.724321, 4.660887, 20.80102], [-2.851266, 7.018975, 20.80102], [2.864443, 3.22323, 0.540811], [-0.711144, 5.581318, 0.540811], [0.721583, 2.569347, 1.583484], [-2.848528, 4.927435, 1.583484], [-1.419988, 6.637699, 2.652281], [3.573287, 4.279611, 2.652281], [0.713186, 1.284294, 3.683738], [1.440113, 3.642382, 3.683738], [-1.40716, 5.354143, 4.779347], [-0.719785, 7.712231, 4.779347], [3.563577, 5.572901, 15.574572], [-1.410278, 7.930989, 15.574572], [0.697778, 3.814383, 14.421093], [-2.824722, 6.172471, 14.421093], [-1.410593, 7.943969, 13.262418], [-0.716351, 5.585881, 13.262418], [0.733114, 2.537089, 12.284213], [1.420186, 4.895177, 12.284213], [-1.429402, 6.611504, 11.176826], [-0.697543, 8.969592, 11.176826], [0.71072, 1.272613, 10.165005], [1.442579, 3.630701, 10.165005], [-1.407008, 5.347028, 9.057618], [-0.719936, 7.705116, 9.057618], [0.729529, 4.656324, 8.079413], [1.423771, 2.298236, 8.079413], [2.8379, 4.069734, 6.920738], [-0.6846, 6.427822, 6.920738], [1.423455, 2.311216, 5.76726], [-3.5504, 4.669304, 5.76726], [0.732962, 7.24615, 16.562484], [-2.859907, 4.888062, 16.562484], [2.853308, 6.599823, 17.658093], [-0.700009, 4.241735, 17.658093], [0.720134, 5.962594, 18.68955], [1.433165, 8.320682, 18.68955], [-1.418539, 5.31477, 19.758347], [-0.708406, 2.956682, 19.758347], [0.724321, 9.377063, 20.80102], [1.428978, 7.018975, 20.80102], [-1.415801, 3.22323, 0.540811], [-0.711144, 0.865142, 0.540811], [0.721583, 7.285523, 1.583484], [1.431716, 4.927435, 1.583484], [-1.419988, 1.921523, 2.652281], [-0.706957, 4.279611, 2.652281], [0.713186, 6.00047, 3.683738], [-2.840131, 3.642382, 3.683738], [2.873084, 5.354143, 4.779347], [-0.719785, 2.996055, 4.779347], [-0.716667, 5.572901, 15.574572], [-1.410278, 3.214813, 15.574572], [0.697778, 8.530559, 14.421093], [1.455522, 6.172471, 14.421093], [-1.410593, 3.227793, 13.262418], [3.563893, 5.585881, 13.262418], [0.733114, 7.253265, 12.284213], [-2.860058, 4.895177, 12.284213], [2.850842, 6.611504, 11.176826], [-0.697543, 4.253416, 11.176826], [0.71072, 5.988789, 10.165005], [-2.837665, 3.630701, 10.165005], [2.873236, 5.347028, 9.057618], [-0.719936, 2.98894, 9.057618], [-3.550715, 4.656324, 8.079413], [1.423771, 7.014412, 8.079413], [-1.442344, 4.069734, 6.920738], [-0.6846, 1.711646, 6.920738], [1.423455, 7.027392, 5.76726], [0.729844, 4.669304, 5.76726]]}}, {"cell": "(11-22) twin boundary with one Zr", "site": "in place of one Co, 0.3 Å from site 1, with like sites only 2.31 Å apart, 11 neighbours at 2.47–2.73 Å and the next at 3.01, -0.4 µB", "energy_from_the_grain_eV": -0.56, "dft_version": "0.2.0", "k_mesh": [5, 5, 2], "energy_eV": -409582.8251161501, "stress_GPa": [[-1.2871, 0.0705, 0.2088], [0.0705, -2.8281, -0.021], [0.2088, -0.021, -3.2308]], "total_site_moment_bohr_magnetons": 148.83, "start_made_by": "relaxation in the learned potential PET-OMat", "start_angstrom": {"symbols": ["Co", "Co", "Co", "Co", "Co", "Co", "Co", "Co", "Co", "Co", "Co", "Co", "Co", "Co", "Co", "Co", "Co", "Co", "Co", "Co", "Co", "Co", "Co", "Co", "Co", "Co", "Co", "Co", "Co", "Co", "Co", "Co", "Co", "Co", "Co", "Co", "Co", "Co", "Co", "Co", "Co", "Co", "Co", "Co", "Co", "Co", "Co", "Co", "Co", "Co", "Co", "Co", "Co", "Co", "Co", "Co", "Co", "Co", "Co", "Co", "Co", "Co", "Co", "Co", "Co", "Co", "Co", "Co", "Co", "Co", "Co", "Co", "Co", "Co", "Co", "Zr", "Co", "Co", "Co", "Co"], "cell": [[4.280244, 4.716176, 0.0], [-4.280244, 4.716176, 0.0], [0.0, 0.786029, 21.322806]], "positions": [[0.725906, 2.547882, 16.584877], [1.416738, 4.907061, 16.581679], [-1.43186, 6.622256, 17.670836], [-0.698949, 8.982062, 17.668165], [-3.561642, 5.985176, 18.69597], [1.436823, 3.628883, 18.693056], [2.863421, 5.33805, 19.758251], [-0.700776, 7.698426, 19.753956], [0.727885, 4.683933, 20.79172], [-2.841173, 7.048808, 20.789379], [2.874747, 3.247468, 0.524123], [-0.696702, 5.609239, 0.521672], [0.734757, 2.596385, 1.570319], [-2.832742, 4.967546, 1.55367], [-1.403966, 6.672995, 2.625189], [3.595776, 4.311271, 2.622619], [0.742788, 1.319751, 3.675443], [1.476062, 3.684999, 3.657874], [-1.391754, 5.380425, 4.719243], [-0.685143, 7.733747, 4.765536], [3.559891, 5.599073, 15.60096], [-1.422538, 7.955248, 15.602246], [0.684739, 3.803511, 14.457407], [-2.835842, 6.165086, 14.458181], [-1.421839, 7.892777, 13.301961], [-0.733649, 5.536429, 13.301865], [0.711517, 2.498131, 12.334086], [1.407912, 4.854403, 12.343727], [-1.441005, 6.560551, 11.225964], [-0.709001, 8.932129, 11.245593], [0.714344, 1.240663, 10.233869], [1.421939, 3.598322, 10.232409], [-1.374814, 5.276222, 9.069322], [-0.797975, 7.6878, 9.155398], [0.707376, 4.458595, 8.089984], [1.461887, 2.253806, 8.125614], [2.889392, 4.082286, 6.955231], [-0.845581, 6.361346, 6.852262], [1.429584, 2.401121, 5.752164], [-3.472908, 4.660861, 5.795451], [0.726545, 7.264592, 16.583925], [-2.863486, 4.906765, 16.581307], [2.847963, 6.62221, 17.670541], [-0.699571, 4.26523, 17.667063], [0.71832, 5.983986, 18.695484], [1.436584, 8.345131, 18.69308], [-1.416985, 5.338646, 19.757711], [-0.701609, 2.981839, 19.753661], [0.729699, 9.40437, 20.791523], [1.439291, 7.045214, 20.785931], [-1.407967, 3.246776, 0.526017], [-0.697172, 0.896034, 0.524427], [0.73618, 7.312604, 1.552208], [1.45464, 4.951831, 1.546442], [-1.402593, 1.942103, 2.637058], [-0.68666, 4.303036, 2.606455], [0.719499, 6.00382, 3.606758], [-2.82543, 3.699721, 3.613071], [2.945641, 5.348095, 4.762268], [-0.6638, 3.054026, 4.726662], [-0.720584, 5.599803, 15.600788], [-1.422941, 3.238571, 15.598763], [0.684041, 8.522644, 14.45492], [1.441101, 6.165099, 14.456088], [-1.423324, 3.17767, 13.2983], [3.541978, 5.548261, 13.303728], [0.717494, 7.214163, 12.3321], [-2.875496, 4.859366, 12.33964], [2.824014, 6.571207, 11.201134], [-0.724908, 4.202669, 11.223158], [0.685559, 5.911842, 10.256012], [-2.857941, 3.627552, 10.243337], [2.889121, 5.256444, 9.13735], [-0.699333, 2.912049, 9.125212], [-3.56778, 4.752338, 8.128206], [1.315608, 6.954674, 7.936042], [-1.362567, 4.065694, 6.848108], [-0.579725, 1.7295, 6.848092], [1.50326, 7.052673, 5.527863], [0.78276, 4.769313, 5.767307]]}, "relaxed_by_dft_angstrom": {"symbols": ["Co", "Co", "Co", "Co", "Co", "Co", "Co", "Co", "Co", "Co", "Co", "Co", "Co", "Co", "Co", "Co", "Co", "Co", "Co", "Co", "Co", "Co", "Co", "Co", "Co", "Co", "Co", "Co", "Co", "Co", "Co", "Co", "Co", "Co", "Co", "Co", "Co", "Co", "Co", "Co", "Co", "Co", "Co", "Co", "Co", "Co", "Co", "Co", "Co", "Co", "Co", "Co", "Co", "Co", "Co", "Co", "Co", "Co", "Co", "Co", "Co", "Co", "Co", "Co", "Co", "Co", "Co", "Co", "Co", "Co", "Co", "Co", "Co", "Co", "Co", "Zr", "Co", "Co", "Co", "Co"], "cell": [[4.280244, 4.716176, 0.0], [-4.280244, 4.716176, 0.0], [0.0, 0.786029, 21.322806]], "positions": [[0.710799, 2.561794, 16.586733], [1.401896, 4.923325, 16.58084], [-1.449717, 6.634202, 17.667236], [-0.70668, 9.007671, 17.668671], [-3.580128, 6.011599, 18.697828], [1.434482, 3.662765, 18.693357], [2.848155, 5.358076, 19.760882], [-0.707027, 7.727126, 19.748166], [0.707524, 4.693613, 20.782965], [-2.846481, 7.081757, 20.785595], [2.860857, 3.266605, 0.50971], [-0.695909, 5.648372, 0.513537], [0.715457, 2.62738, 1.577545], [-2.833187, 5.02689, 1.549019], [-1.410558, 6.714104, 2.595041], [3.59614, 4.354577, 2.614719], [0.752679, 1.352583, 3.688532], [1.506059, 3.722375, 3.652656], [-1.402315, 5.397795, 4.664828], [-0.671343, 7.715529, 4.795591], [3.547669, 5.635761, 15.598176], [-1.437125, 7.993211, 15.614426], [0.668329, 3.783155, 14.464335], [-2.839963, 6.152233, 14.464684], [-1.423446, 7.837768, 13.317279], [-0.730104, 5.515376, 13.295543], [0.725845, 2.473589, 12.341912], [1.409032, 4.833314, 12.367212], [-1.418493, 6.54123, 11.213252], [-0.71214, 8.909319, 11.26534], [0.729925, 1.184009, 10.280334], [1.406409, 3.57525, 10.253386], [-1.321262, 5.188578, 9.099512], [-0.817584, 7.658759, 9.152445], [0.784025, 4.400834, 8.061419], [1.44283, 2.215048, 8.16707], [2.975978, 4.01677, 6.948915], [-1.010382, 6.23664, 6.852529], [1.364848, 2.547626, 5.80999], [-3.365106, 4.669569, 5.835597], [0.710855, 7.276971, 16.588574], [-2.879757, 4.924521, 16.583594], [2.829583, 6.63246, 17.671798], [-0.706183, 4.288844, 17.671111], [0.699587, 6.005073, 18.694036], [1.430957, 8.3812, 18.697501], [-1.432844, 5.362495, 19.755796], [-0.709174, 3.010933, 19.748997], [0.714995, 9.423442, 20.78725], [1.432801, 7.068486, 20.77266], [-1.425937, 3.258522, 0.512507], [-0.697514, 0.941403, 0.516856], [0.73318, 7.339399, 1.537798], [1.46327, 4.985377, 1.530084], [-1.414927, 1.957074, 2.647393], [-0.69292, 4.335241, 2.568594], [0.706767, 5.995708, 3.565172], [-2.847774, 3.750358, 3.587095], [2.993645, 5.316547, 4.789228], [-0.642951, 3.097767, 4.654631], [-0.731543, 5.628963, 15.599994], [-1.442488, 3.274529, 15.620482], [0.668255, 8.501826, 14.45985], [1.436887, 6.153032, 14.462289], [-1.41572, 3.115326, 13.328152], [3.556134, 5.514589, 13.296533], [0.724318, 7.199802, 12.341989], [-2.858419, 4.824054, 12.353674], [2.825852, 6.54624, 11.213279], [-0.730023, 4.167711, 11.249879], [0.713813, 5.859481, 10.272882], [-2.872249, 3.582296, 10.231307], [2.892508, 5.224703, 9.153393], [-0.69401, 2.849399, 9.15047], [-3.517563, 4.748066, 8.170994], [1.27017, 6.920048, 7.879342], [-1.22146, 3.927738, 6.837718], [-0.594399, 1.637712, 6.86321], [1.559764, 7.081752, 5.434093], [0.777582, 4.867022, 5.727992]]}}, {"cell": "(11-22) twin boundary with one Zr", "site": "in place of one Co, 0.1 Å from site 3, with like sites only 2.48 Å apart, 12 neighbours at 2.58–2.70 Å and the next at 3.31, -0.4 µB", "energy_from_the_grain_eV": -0.528, "dft_version": "0.2.0", "k_mesh": [5, 5, 2], "energy_eV": -409582.818728073, "stress_GPa": [[-1.5547, -0.5872, -0.0011], [-0.5872, -2.2134, 0.0374], [-0.0011, 0.0374, -2.797]], "total_site_moment_bohr_magnetons": 148.58, "start_made_by": "relaxation in the learned potential PET-OMat", "start_angstrom": {"symbols": ["Co", "Co", "Co", "Co", "Co", "Co", "Co", "Co", "Co", "Co", "Co", "Co", "Co", "Co", "Co", "Co", "Co", "Co", "Co", "Co", "Co", "Co", "Co", "Co", "Co", "Co", "Co", "Co", "Co", "Co", "Co", "Co", "Co", "Co", "Co", "Co", "Co", "Co", "Co", "Co", "Co", "Co", "Co", "Co", "Co", "Co", "Co", "Co", "Co", "Co", "Co", "Co", "Co", "Co", "Co", "Co", "Co", "Co", "Co", "Co", "Co", "Co", "Co", "Zr", "Co", "Co", "Co", "Co", "Co", "Co", "Co", "Co", "Co", "Co", "Co", "Co", "Co", "Co", "Co", "Co"], "cell": [[4.280244, 4.716176, 0.0], [-4.280244, 4.716176, 0.0], [0.0, 0.786029, 21.322806]], "positions": [[0.769669, 2.533728, 16.616659], [1.419863, 4.845483, 16.688786], [-1.420281, 6.607826, 17.70269], [-0.703024, 8.965615, 17.710392], [-3.564582, 5.96518, 18.731169], [1.435781, 3.595636, 18.75439], [2.857602, 5.322973, 19.792104], [-0.704887, 7.678282, 19.798145], [0.717369, 4.661801, 20.835471], [-2.852243, 7.017882, 20.837288], [2.858781, 3.226759, 0.563408], [-0.712683, 5.583845, 0.566391], [0.715919, 2.571063, 1.602236], [-2.849279, 4.928354, 1.602748], [-1.425934, 6.639568, 2.663911], [3.571248, 4.281563, 2.662955], [0.706779, 1.284892, 3.688318], [1.439193, 3.643931, 3.687225], [-1.412393, 5.355684, 4.777858], [-0.721134, 7.714685, 4.777371], [3.690346, 5.568088, 15.643412], [-1.385788, 7.972937, 15.582346], [0.597531, 3.633706, 14.426976], [-2.765271, 6.163948, 14.42505], [-1.385639, 7.991416, 13.266157], [-0.774587, 5.588957, 13.217346], [0.77028, 2.545182, 12.241082], [1.421056, 4.855259, 12.168884], [-1.422696, 6.624491, 11.142788], [-0.699627, 8.980986, 11.134863], [0.706021, 1.278963, 10.135614], [1.44542, 3.625358, 10.108462], [-1.408732, 5.358938, 9.03245], [-0.71667, 7.714587, 9.028123], [0.722795, 4.660143, 8.055183], [1.422363, 2.297216, 8.053091], [2.831486, 4.074804, 6.908471], [-0.686417, 6.431823, 6.904263], [1.422004, 2.312541, 5.754587], [-3.554598, 4.668812, 5.759173], [0.704993, 7.281294, 16.654226], [-2.835268, 4.872856, 16.626882], [2.849106, 6.600519, 17.659351], [-0.690144, 4.242259, 17.722774], [0.722062, 5.971849, 18.742138], [1.440005, 8.32344, 18.745887], [-1.42124, 5.323006, 19.794576], [-0.712909, 2.952716, 19.791806], [0.719943, 9.3808, 20.833042], [1.42829, 7.020159, 20.838738], [-1.420867, 3.22472, 0.563936], [-0.711732, 0.867084, 0.565537], [0.715013, 7.288313, 1.602151], [1.430658, 4.92896, 1.601809], [-1.42608, 1.923299, 2.66355], [-0.708588, 4.281173, 2.663183], [0.706858, 6.001107, 3.686814], [-2.841519, 3.644478, 3.68739], [2.868967, 5.354692, 4.778116], [-0.721593, 2.998658, 4.777104], [-0.777362, 5.569639, 15.629674], [-1.374303, 3.263846, 15.640961], [0.752324, 8.609286, 14.426413], [1.517099, 6.056061, 14.427498], [-1.375049, 3.283898, 13.206176], [3.690586, 5.587346, 13.204161], [0.705371, 7.293318, 12.203863], [-2.834649, 4.884228, 12.229736], [2.846351, 6.616897, 11.187118], [-0.686942, 4.258253, 11.122395], [0.713747, 6.001727, 10.122775], [-2.830115, 3.636607, 10.117743], [2.869344, 5.35957, 9.034775], [-0.724514, 2.988877, 9.033814], [-3.55508, 4.664719, 8.058874], [1.420773, 7.018703, 8.04964], [-1.447608, 4.07313, 6.907687], [-0.685431, 1.715138, 6.905312], [1.422854, 7.026614, 5.752796], [0.724656, 4.670145, 5.756768]]}, "relaxed_by_dft_angstrom": {"symbols": ["Co", "Co", "Co", "Co", "Co", "Co", "Co", "Co", "Co", "Co", "Co", "Co", "Co", "Co", "Co", "Co", "Co", "Co", "Co", "Co", "Co", "Co", "Co", "Co", "Co", "Co", "Co", "Co", "Co", "Co", "Co", "Co", "Co", "Co", "Co", "Co", "Co", "Co", "Co", "Co", "Co", "Co", "Co", "Co", "Co", "Co", "Co", "Co", "Co", "Co", "Co", "Co", "Co", "Co", "Co", "Co", "Co", "Co", "Co", "Co", "Co", "Co", "Co", "Zr", "Co", "Co", "Co", "Co", "Co", "Co", "Co", "Co", "Co", "Co", "Co", "Co", "Co", "Co", "Co", "Co"], "cell": [[4.280244, 4.716176, 0.0], [-4.280244, 4.716176, 0.0], [0.0, 0.786029, 21.322806]], "positions": [[0.783063, 2.533543, 16.636845], [1.426564, 4.830308, 16.707593], [-1.406485, 6.588544, 17.709745], [-0.703747, 8.952063, 17.728436], [-3.56572, 5.959595, 18.73194], [1.440633, 3.586416, 18.771208], [2.855761, 5.325941, 19.800529], [-0.705445, 7.660505, 19.804896], [0.710456, 4.659094, 20.83822], [-2.853379, 7.005817, 20.845857], [2.849076, 3.226306, 0.566504], [-0.713076, 5.587326, 0.577412], [0.707296, 2.576122, 1.604666], [-2.851099, 4.929834, 1.604145], [-1.437878, 6.642473, 2.666297], [3.569514, 4.279022, 2.662254], [0.695493, 1.294668, 3.689095], [1.435359, 3.655138, 3.69019], [-1.421504, 5.366275, 4.778328], [-0.72567, 7.727572, 4.778094], [3.714074, 5.550139, 15.650854], [-1.352246, 7.985586, 15.583846], [0.623154, 3.598175, 14.430413], [-2.755432, 6.170607, 14.428784], [-1.360068, 8.025133, 13.264157], [-0.782464, 5.595717, 13.203633], [0.78401, 2.559489, 12.222623], [1.422016, 4.857903, 12.148406], [-1.412829, 6.613651, 11.127175], [-0.703153, 8.975277, 11.116311], [0.702072, 1.281739, 10.136345], [1.446939, 3.626123, 10.090243], [-1.41014, 5.357897, 9.01386], [-0.726551, 7.705391, 9.014951], [0.715798, 4.653071, 8.052722], [1.415776, 2.279365, 8.045409], [2.819005, 4.086753, 6.902895], [-0.687598, 6.446162, 6.893782], [1.418041, 2.326099, 5.747096], [-3.565001, 4.683252, 5.759055], [0.704452, 7.293191, 16.683324], [-2.828925, 4.857316, 16.641871], [2.845578, 6.592022, 17.654424], [-0.694143, 4.219104, 17.743242], [0.721708, 5.960892, 18.746791], [1.444754, 8.308746, 18.762602], [-1.423638, 5.32066, 19.807484], [-0.709101, 2.934293, 19.801173], [0.708815, 9.379, 20.837676], [1.427438, 7.015557, 20.848675], [-1.429383, 3.225627, 0.566139], [-0.714255, 0.866272, 0.577362], [0.706367, 7.295901, 1.606263], [1.427789, 4.928957, 1.604486], [-1.438396, 1.926504, 2.664275], [-0.710873, 4.278219, 2.663068], [0.694968, 6.011502, 3.686596], [-2.844697, 3.657191, 3.690975], [2.860524, 5.36577, 4.776175], [-0.725572, 3.010779, 4.779594], [-0.784055, 5.552485, 15.63537], [-1.361487, 3.251789, 15.643323], [0.828829, 8.653361, 14.427037], [1.498197, 6.056927, 14.428453], [-1.360986, 3.291179, 13.2125], [3.716817, 5.582983, 13.197626], [0.699669, 7.318089, 12.179415], [-2.830191, 4.880421, 12.215884], [2.839087, 6.614535, 11.196496], [-0.693234, 4.240821, 11.101114], [0.70977, 6.000794, 10.117484], [-2.828301, 3.628874, 10.102675], [2.864467, 5.366889, 9.026726], [-0.723977, 2.977558, 9.020578], [-3.569449, 4.657334, 8.061601], [1.415488, 7.012563, 8.040359], [-1.460424, 4.08527, 6.902873], [-0.690978, 1.723303, 6.895869], [1.420291, 7.039845, 5.740847], [0.715485, 4.685674, 5.751784]]}}, {"cell": "(11-22) twin boundary with one Zr", "site": "in place of one Co, 0.3 Å from site 2, with like sites only 2.46 Å apart, 12 neighbours at 2.54–2.76 Å and the next at 3.37, -0.4 µB", "energy_from_the_grain_eV": -0.33, "dft_version": "0.2.0", "k_mesh": [5, 5, 2], "energy_eV": -409582.5433275817, "stress_GPa": [[-1.0021, -0.0916, 0.1257], [-0.0916, -2.8964, -0.1839], [0.1257, -0.1839, -3.979]], "total_site_moment_bohr_magnetons": 149.33, "start_made_by": "relaxation in the learned potential PET-OMat", "start_angstrom": {"symbols": ["Co", "Co", "Co", "Co", "Co", "Co", "Co", "Co", "Co", "Co", "Co", "Co", "Co", "Co", "Co", "Co", "Co", "Co", "Co", "Co", "Co", "Co", "Co", "Co", "Co", "Co", "Co", "Co", "Co", "Co", "Co", "Co", "Co", "Co", "Co", "Co", "Co", "Co", "Co", "Co", "Co", "Co", "Co", "Co", "Co", "Co", "Co", "Co", "Co", "Co", "Co", "Co", "Co", "Co", "Co", "Co", "Co", "Co", "Co", "Co", "Co", "Co", "Co", "Co", "Co", "Co", "Co", "Co", "Co", "Co", "Co", "Co", "Zr", "Co", "Co", "Co", "Co", "Co", "Co", "Co"], "cell": [[4.280244, 4.716176, 0.0], [-4.280244, 4.716176, 0.0], [0.0, 0.786029, 21.322806]], "positions": [[0.735904, 2.511619, 16.589037], [1.425362, 4.873882, 16.589004], [-1.421259, 6.572213, 17.681072], [-0.691687, 8.933738, 17.682187], [-3.554377, 5.937215, 18.703043], [1.442907, 3.579469, 18.700577], [2.868268, 5.285885, 19.766262], [-0.697779, 7.64493, 19.763671], [0.73198, 4.629474, 20.79956], [-2.839176, 6.989568, 20.79868], [2.874067, 3.190556, 0.531673], [-0.697932, 5.548927, 0.528018], [0.732514, 2.535627, 1.568809], [-2.835666, 4.892863, 1.565578], [-1.409571, 6.599421, 2.624317], [3.588285, 4.244067, 2.626729], [0.727315, 1.246287, 3.656588], [1.458509, 3.600321, 3.661839], [-1.392441, 5.318052, 4.740998], [-0.701425, 7.663033, 4.727275], [3.564049, 5.546956, 15.613721], [-1.405996, 7.907185, 15.621817], [0.705882, 3.838897, 14.464135], [-2.821871, 6.183554, 14.462607], [-1.420163, 7.992388, 13.329813], [-0.700395, 5.651926, 13.298378], [0.724446, 2.589328, 12.355715], [1.428787, 4.949378, 12.296536], [-1.437114, 6.693146, 11.231147], [-0.680163, 8.987511, 11.302769], [0.763518, 1.345052, 10.241871], [1.369793, 3.6388, 10.249598], [-1.437016, 5.416508, 9.095894], [-0.714745, 7.658978, 9.068295], [0.629649, 4.719948, 8.043133], [1.389495, 2.436355, 8.099511], [2.873082, 4.018772, 6.799746], [-0.726036, 6.412483, 6.891119], [1.439144, 2.256372, 5.741079], [-3.54305, 4.607796, 5.705677], [0.735507, 7.22618, 16.587134], [-2.852885, 4.869801, 16.588266], [2.858108, 6.57373, 17.683835], [-0.691784, 4.218015, 17.678333], [0.725494, 5.936897, 18.703709], [1.442706, 8.295365, 18.700596], [-1.412373, 5.285528, 19.764667], [-0.697459, 2.929444, 19.763552], [0.732475, 9.345719, 20.799245], [1.441166, 6.988897, 20.798421], [-1.407364, 3.18997, 0.53135], [-0.697106, 0.833461, 0.529643], [0.730387, 7.248261, 1.567034], [1.447569, 4.891638, 1.565359], [-1.40843, 1.883939, 2.623629], [-0.69112, 4.247104, 2.620308], [0.725305, 5.951533, 3.653433], [-2.822853, 3.598717, 3.648542], [2.887515, 5.323426, 4.736149], [-0.705317, 2.975707, 4.720544], [-0.719004, 5.548403, 15.601286], [-1.403641, 3.185628, 15.616971], [0.694213, 8.544968, 14.462571], [1.460882, 6.187266, 14.455447], [-1.409027, 3.309561, 13.326255], [3.565297, 5.646462, 13.315192], [0.747333, 7.302276, 12.334481], [-2.860587, 4.944738, 12.330911], [2.848682, 6.725934, 11.282741], [-0.726663, 4.32545, 11.222717], [0.650898, 6.061562, 10.230338], [-2.882168, 3.688398, 10.163419], [2.881099, 5.388523, 9.032468], [-0.743051, 3.141447, 9.075063], [-3.413206, 4.78201, 7.986673], [1.31732, 7.176353, 7.996076], [-1.428046, 4.050673, 6.874584], [-0.629376, 1.767271, 6.799466], [1.436673, 6.967698, 5.726163], [0.750756, 4.625881, 5.750962]]}, "relaxed_by_dft_angstrom": {"symbols": ["Co", "Co", "Co", "Co", "Co", "Co", "Co", "Co", "Co", "Co", "Co", "Co", "Co", "Co", "Co", "Co", "Co", "Co", "Co", "Co", "Co", "Co", "Co", "Co", "Co", "Co", "Co", "Co", "Co", "Co", "Co", "Co", "Co", "Co", "Co", "Co", "Co", "Co", "Co", "Co", "Co", "Co", "Co", "Co", "Co", "Co", "Co", "Co", "Co", "Co", "Co", "Co", "Co", "Co", "Co", "Co", "Co", "Co", "Co", "Co", "Co", "Co", "Co", "Co", "Co", "Co", "Co", "Co", "Co", "Co", "Co", "Co", "Zr", "Co", "Co", "Co", "Co", "Co", "Co", "Co"], "cell": [[4.280244, 4.716176, 0.0], [-4.280244, 4.716176, 0.0], [0.0, 0.786029, 21.322806]], "positions": [[0.746655, 2.396076, 16.612248], [1.416116, 4.758779, 16.613896], [-1.410184, 6.445507, 17.685805], [-0.701375, 8.80634, 17.685933], [-3.551645, 5.808593, 18.717431], [1.442378, 3.445414, 18.710483], [2.864648, 5.151828, 19.763361], [-0.693262, 7.505404, 19.759561], [0.728114, 4.506899, 20.799814], [-2.832282, 6.866524, 20.799498], [2.871703, 3.073559, 0.527305], [-0.69139, 5.4278, 0.522163], [0.736333, 2.423723, 1.565727], [-2.832779, 4.769857, 1.553919], [-1.401856, 6.486315, 2.618627], [3.59112, 4.119558, 2.613763], [0.747036, 1.128188, 3.640057], [1.447026, 3.486651, 3.646449], [-1.36258, 5.198244, 4.715171], [-0.711287, 7.549734, 4.711815], [3.523753, 5.361802, 15.60548], [-1.362779, 7.717217, 15.61709], [0.745762, 3.869633, 14.494208], [-2.85588, 6.198463, 14.492535], [-1.403979, 8.310003, 13.383307], [-0.722903, 5.958689, 13.344546], [0.741493, 2.848975, 12.353211], [1.405097, 5.223741, 12.263689], [-1.411399, 6.968946, 11.268314], [-0.718085, 9.247641, 11.32342], [0.813843, 1.587554, 10.23372], [1.343984, 3.881207, 10.244908], [-1.411007, 5.608671, 9.141792], [-0.798483, 7.839202, 9.081755], [0.671383, 5.034537, 8.040524], [1.285439, 2.740145, 8.05234], [2.974856, 4.014849, 6.819103], [-0.837457, 6.397006, 6.895751], [1.411647, 2.09089, 5.731536], [-3.489956, 4.445659, 5.705822], [0.748983, 7.11178, 16.610442], [-2.863309, 4.75509, 16.615007], [2.870543, 6.446675, 17.685662], [-0.701832, 4.090183, 17.682485], [0.727911, 5.808718, 18.71667], [1.442993, 8.160573, 18.709623], [-1.414885, 5.152067, 19.764777], [-0.69269, 2.789789, 19.757964], [0.728446, 9.222065, 20.798368], [1.449649, 6.86342, 20.797711], [-1.408396, 3.070083, 0.525112], [-0.688232, 0.706986, 0.519503], [0.730859, 7.134369, 1.557356], [1.450255, 4.771018, 1.555189], [-1.405708, 1.764018, 2.603813], [-0.690538, 4.131474, 2.598644], [0.747237, 5.834218, 3.646088], [-2.832227, 3.472562, 3.634877], [2.905711, 5.201106, 4.698521], [-0.717691, 2.851963, 4.657752], [-0.758577, 5.363544, 15.600367], [-1.357018, 3.001655, 15.607172], [0.73757, 8.573398, 14.488469], [1.419238, 6.212476, 14.482647], [-1.397275, 3.616742, 13.373451], [3.543604, 5.957871, 13.360511], [0.764856, 7.557192, 12.326562], [-2.888074, 5.218438, 12.293361], [2.878175, 6.994895, 11.288213], [-0.767158, 4.583599, 11.244845], [0.664883, 6.285502, 10.236001], [-2.946307, 3.901404, 10.157737], [2.932674, 5.6067, 9.037686], [-0.7877, 3.367989, 9.084376], [-3.292721, 5.088339, 7.910331], [1.222655, 7.484238, 7.957763], [-1.336972, 4.016947, 6.853496], [-0.695039, 1.739787, 6.731683], [1.386833, 6.779028, 5.75756], [0.804476, 4.444591, 5.781137]]}}, {"cell": "clean (10-13) twin boundary", "dft_version": "0.2.0", "k_mesh": [5, 4, 2], "energy_eV": -492624.10364061885, "stress_GPa": [[1.2645, -0.041, 0.0491], [-0.041, -0.2056, 0.6245], [0.0491, 0.6245, -1.3736]], "total_site_moment_bohr_magnetons": 182.85, "start_made_by": "relaxation in the learned potential PET-OMat", "start_angstrom": {"symbols": ["Co", "Co", "Co", "Co", "Co", "Co", "Co", "Co", "Co", "Co", "Co", "Co", "Co", "Co", "Co", "Co", "Co", "Co", "Co", "Co", "Co", "Co", "Co", "Co", "Co", "Co", "Co", "Co", "Co", "Co", "Co", "Co", "Co", "Co", "Co", "Co", "Co", "Co", "Co", "Co", "Co", "Co", "Co", "Co", "Co", "Co", "Co", "Co", "Co", "Co", "Co", "Co", "Co", "Co", "Co", "Co", "Co", "Co", "Co", "Co", "Co", "Co", "Co", "Co", "Co", "Co", "Co", "Co", "Co", "Co", "Co", "Co", "Co", "Co", "Co", "Co", "Co", "Co", "Co", "Co", "Co", "Co", "Co", "Co", "Co", "Co", "Co", "Co", "Co", "Co", "Co", "Co", "Co", "Co", "Co", "Co"], "cell": [[7.4136, -0.0, -0.0], [-1.2356, 7.573413, -0.0], [-1.215007, 3.408036, 18.323157]], "positions": [[-0.071308, 6.622977, 14.481164], [2.400143, 10.134631, 14.23582], [1.165683, 8.470798, 15.61734], [-0.070311, 4.372035, 15.399248], [2.402095, 10.296046, 16.721732], [1.16606, 6.199172, 16.549107], [-0.068477, 4.54036, 17.865821], [-0.068237, 8.03134, 17.679883], [2.383431, 2.960263, 0.669732], [2.383671, 6.451243, 0.483794], [1.149134, 4.792431, 1.800508], [-0.086902, 0.695556, 1.627882], [2.385504, 6.619567, 2.950367], [1.149511, 2.520805, 2.732275], [-0.084949, 0.856972, 4.113794], [2.386501, 4.368625, 3.86845], [3.635179, 8.303129, 13.210129], [1.162331, 4.779273, 13.293184], [-0.075213, 2.949952, 12.064503], [-0.074289, 6.498415, 12.054003], [1.15883, 4.775444, 10.830948], [1.159183, 8.288173, 10.879035], [2.392717, 6.615387, 9.615849], [1.15929, 2.550564, 9.904503], [1.155904, 8.441039, 8.445111], [-0.077523, 4.376215, 8.733765], [1.156011, 2.70343, 7.470579], [1.156364, 6.216159, 7.518666], [2.389483, 4.493188, 6.295611], [2.390407, 8.041651, 6.285111], [1.152863, 6.21233, 5.05643], [1.151215, 2.688474, 5.139485], [2.399892, 6.622977, 14.481164], [4.871343, 10.134631, 14.23582], [3.636883, 8.470798, 15.61734], [2.400889, 4.372035, 15.399248], [4.873295, 10.296046, 16.721732], [3.63726, 6.199172, 16.549107], [2.402723, 4.54036, 17.865821], [2.402963, 8.03134, 17.679883], [4.854631, 2.960263, 0.669732], [4.854871, 6.451243, 0.483794], [3.620334, 4.792431, 1.800508], [2.384298, 0.695556, 1.627882], [4.856704, 6.619567, 2.950367], [3.620711, 2.520805, 2.732275], [2.386251, 0.856972, 4.113794], [4.857701, 4.368625, 3.86845], [-1.307221, 8.303129, 13.210129], [3.633531, 4.779273, 13.293184], [2.395987, 2.949952, 12.064503], [2.396911, 6.498415, 12.054003], [3.63003, 4.775444, 10.830948], [3.630383, 8.288173, 10.879035], [4.863917, 6.615387, 9.615849], [3.63049, 2.550564, 9.904503], [3.627104, 8.441039, 8.445111], [2.393677, 4.376215, 8.733765], [3.627211, 2.70343, 7.470579], [3.627564, 6.216159, 7.518666], [4.860683, 4.493188, 6.295611], [4.861607, 8.041651, 6.285111], [3.624063, 6.21233, 5.05643], [3.622415, 2.688474, 5.139485], [4.871092, 6.622977, 14.481164], [-0.071057, 10.134631, 14.23582], [-1.305517, 8.470798, 15.61734], [4.872089, 4.372035, 15.399248], [-0.069105, 10.296046, 16.721732], [-1.30514, 6.199172, 16.549107], [4.873923, 4.54036, 17.865821], [4.874163, 8.03134, 17.679883], [-0.087769, 2.960263, 0.669732], [-0.087529, 6.451243, 0.483794], [6.091534, 4.792431, 1.800508], [4.855498, 0.695556, 1.627882], [-0.085696, 6.619567, 2.950367], [6.091911, 2.520805, 2.732275], [4.857451, 0.856972, 4.113794], [-0.084699, 4.368625, 3.86845], [1.163979, 8.303129, 13.210129], [6.104731, 4.779273, 13.293184], [4.867187, 2.949952, 12.064503], [4.868111, 6.498415, 12.054003], [6.10123, 4.775444, 10.830948], [-1.312017, 8.288173, 10.879035], [-0.078483, 6.615387, 9.615849], [6.10169, 2.550564, 9.904503], [-1.315296, 8.441039, 8.445111], [4.864877, 4.376215, 8.733765], [6.098411, 2.70343, 7.470579], [6.098764, 6.216159, 7.518666], [-0.081717, 4.493188, 6.295611], [-0.080793, 8.041651, 6.285111], [6.095263, 6.21233, 5.05643], [6.093615, 2.688474, 5.139485]]}, "relaxed_by_dft_angstrom": {"symbols": ["Co", "Co", "Co", "Co", "Co", "Co", "Co", "Co", "Co", "Co", "Co", "Co", "Co", "Co", "Co", "Co", "Co", "Co", "Co", "Co", "Co", "Co", "Co", "Co", "Co", "Co", "Co", "Co", "Co", "Co", "Co", "Co", "Co", "Co", "Co", "Co", "Co", "Co", "Co", "Co", "Co", "Co", "Co", "Co", "Co", "Co", "Co", "Co", "Co", "Co", "Co", "Co", "Co", "Co", "Co", "Co", "Co", "Co", "Co", "Co", "Co", "Co", "Co", "Co", "Co", "Co", "Co", "Co", "Co", "Co", "Co", "Co", "Co", "Co", "Co", "Co", "Co", "Co", "Co", "Co", "Co", "Co", "Co", "Co", "Co", "Co", "Co", "Co", "Co", "Co", "Co", "Co", "Co", "Co", "Co", "Co"], "cell": [[7.4136, 0.0, 0.0], [-1.2356, 7.573413, 0.0], [-1.215007, 3.408036, 18.323157]], "positions": [[-0.06932, 6.64885, 14.47396], [2.400984, 10.188951, 14.239893], [1.166637, 8.493924, 15.610114], [-0.069882, 4.396785, 15.414468], [2.402877, 10.306472, 16.720107], [1.166482, 6.215333, 16.553379], [-0.067511, 4.54457, 17.866509], [-0.068581, 8.035026, 17.674411], [2.383775, 2.956576, 0.675203], [2.382705, 6.447033, 0.483105], [1.148712, 4.776269, 1.796236], [-0.087683, 0.68513, 1.629508], [2.385076, 6.594818, 2.935146], [1.148557, 2.497679, 2.739501], [-0.08579, 0.802652, 4.109722], [2.384514, 4.342753, 3.875654], [3.637808, 8.35349, 13.205769], [1.164238, 4.825351, 13.292336], [-0.073833, 2.960245, 12.063854], [-0.073758, 6.544958, 12.053278], [1.159217, 4.806254, 10.841246], [1.15712, 8.32475, 10.874947], [2.392562, 6.612077, 9.636264], [1.158405, 2.586865, 9.895426], [1.156789, 8.404738, 8.454189], [-0.077368, 4.379525, 8.713351], [1.158074, 2.666853, 7.474667], [1.155977, 6.185349, 7.508368], [2.388952, 4.446644, 6.296336], [2.389027, 8.031358, 6.285761], [1.150956, 6.166251, 5.057279], [1.148586, 2.638112, 5.143846], [2.40188, 6.64885, 14.47396], [4.872184, 10.188951, 14.239893], [3.637837, 8.493924, 15.610114], [2.401318, 4.396785, 15.414468], [4.874077, 10.306472, 16.720107], [3.637682, 6.215333, 16.553379], [2.403689, 4.54457, 17.866509], [2.402619, 8.035026, 17.674411], [4.854975, 2.956576, 0.675203], [4.853905, 6.447033, 0.483105], [3.619912, 4.776269, 1.796236], [2.383517, 0.68513, 1.629508], [4.856276, 6.594818, 2.935146], [3.619757, 2.497679, 2.739501], [2.38541, 0.802652, 4.109722], [4.855714, 4.342753, 3.875654], [-1.304592, 8.35349, 13.205769], [3.635438, 4.825351, 13.292336], [2.397367, 2.960245, 12.063854], [2.397442, 6.544958, 12.053278], [3.630417, 4.806254, 10.841246], [3.62832, 8.32475, 10.874947], [4.863762, 6.612077, 9.636264], [3.629605, 2.586865, 9.895426], [3.627989, 8.404738, 8.454189], [2.393832, 4.379525, 8.713351], [3.629274, 2.666853, 7.474667], [3.627177, 6.185349, 7.508368], [4.860152, 4.446644, 6.296336], [4.860227, 8.031358, 6.285761], [3.622156, 6.166251, 5.057279], [3.619786, 2.638112, 5.143846], [4.87308, 6.64885, 14.47396], [-0.070216, 10.188951, 14.239893], [-1.304563, 8.493924, 15.610114], [4.872518, 4.396785, 15.414468], [-0.068323, 10.306472, 16.720107], [-1.304718, 6.215333, 16.553379], [4.874889, 4.54457, 17.866509], [4.873819, 8.035026, 17.674411], [-0.087425, 2.956576, 0.675203], [-0.088495, 6.447033, 0.483105], [6.091112, 4.776269, 1.796236], [4.854717, 0.68513, 1.629508], [-0.086124, 6.594818, 2.935146], [6.090957, 2.497679, 2.739501], [4.85661, 0.802652, 4.109722], [-0.086686, 4.342753, 3.875654], [1.166608, 8.35349, 13.205769], [6.106638, 4.825351, 13.292336], [4.868567, 2.960245, 12.063854], [4.868642, 6.544958, 12.053278], [6.101617, 4.806254, 10.841246], [-1.31408, 8.32475, 10.874947], [-0.078638, 6.612077, 9.636264], [6.100805, 2.586865, 9.895426], [-1.314411, 8.404738, 8.454189], [4.865032, 4.379525, 8.713351], [6.100474, 2.666853, 7.474667], [6.098377, 6.185349, 7.508368], [-0.082248, 4.446644, 6.296336], [-0.082173, 8.031358, 6.285761], [6.093356, 6.166251, 5.057279], [6.090986, 2.638112, 5.143846]]}}, {"cell": "(10-13) twin boundary with one Zr", "site": "in place of one Co, 0.1 Å from site 4, with like sites only 2.47 Å apart, 12 neighbours at 2.56–2.72 Å and the next at 3.36, -0.4 µB", "energy_from_the_grain_eV": -0.709, "dft_version": "0.2.0", "k_mesh": [5, 4, 2], "energy_eV": -491687.57948944427, "stress_GPa": [[-1.053, -0.0244, 0.0261], [-0.0244, -1.8331, 0.7081], [0.0261, 0.7081, -3.7515]], "total_site_moment_bohr_magnetons": 178.56, "start_made_by": "relaxation in the learned potential PET-OMat", "start_angstrom": {"symbols": ["Co", "Co", "Co", "Co", "Co", "Co", "Co", "Co", "Co", "Co", "Co", "Co", "Co", "Co", "Co", "Co", "Co", "Co", "Co", "Co", "Co", "Co", "Co", "Co", "Co", "Co", "Co", "Co", "Co", "Zr", "Co", "Co", "Co", "Co", "Co", "Co", "Co", "Co", "Co", "Co", "Co", "Co", "Co", "Co", "Co", "Co", "Co", "Co", "Co", "Co", "Co", "Co", "Co", "Co", "Co", "Co", "Co", "Co", "Co", "Co", "Co", "Co", "Co", "Co", "Co", "Co", "Co", "Co", "Co", "Co", "Co", "Co", "Co", "Co", "Co", "Co", "Co", "Co", "Co", "Co", "Co", "Co", "Co", "Co", "Co", "Co", "Co", "Co", "Co", "Co", "Co", "Co", "Co", "Co", "Co", "Co"], "cell": [[7.4136, 0.0, 0.0], [-1.2356, 7.573413, 0.0], [-1.215007, 3.408036, 18.323157]], "positions": [[-0.066295, 6.657138, 14.485368], [2.404083, 10.196833, 14.253473], [1.169386, 8.501185, 15.621538], [-0.066912, 4.403232, 15.420202], [2.404262, 10.313218, 16.722276], [1.168411, 6.221432, 16.553318], [-0.068184, 4.550604, 17.856104], [-0.067858, 8.040042, 17.668925], [2.382145, 2.963016, 0.662981], [2.383148, 6.449174, 0.475038], [1.14512, 4.783834, 1.778639], [-0.083823, 0.689713, 1.617348], [2.385148, 6.604492, 2.93578], [1.140131, 2.511161, 2.720932], [-0.083255, 0.786488, 4.100411], [2.358616, 4.361622, 3.840033], [3.642053, 8.358041, 13.239049], [1.16608, 4.83272, 13.309358], [-0.072113, 2.966132, 12.087175], [-0.073874, 6.550547, 12.076915], [1.156512, 4.816605, 10.867087], [1.150161, 8.331748, 10.926332], [2.39199, 6.630074, 9.647641], [1.149386, 2.600478, 9.923405], [1.12059, 8.434217, 8.578541], [-0.080322, 4.353599, 8.721928], [1.187217, 2.636601, 7.472084], [1.117554, 6.141886, 7.560165], [2.380265, 4.483582, 6.301648], [2.391815, 8.172658, 6.291691], [1.112099, 6.120455, 5.01545], [1.177893, 2.602723, 5.154167], [2.405475, 6.65313, 14.487073], [4.875297, 10.195355, 14.251137], [3.639144, 8.500917, 15.621994], [2.403529, 4.402056, 15.41916], [4.876311, 10.312146, 16.717154], [3.641198, 6.220631, 16.553414], [2.404671, 4.553199, 17.853537], [2.404371, 8.038393, 17.671993], [4.858078, 2.963811, 0.661894], [4.858134, 6.448758, 0.469735], [3.619046, 4.786148, 1.781139], [2.383883, 0.685178, 1.592806], [4.862639, 6.596451, 2.905753], [3.620981, 2.500989, 2.710659], [2.350234, 0.823616, 3.994357], [4.883439, 4.356725, 3.838366], [-1.299877, 8.361658, 13.21385], [3.6379, 4.832811, 13.308559], [2.396385, 2.970785, 12.0865], [2.397865, 6.548364, 12.072302], [3.629699, 4.81988, 10.865364], [3.625646, 8.334482, 10.931814], [4.866924, 6.617983, 9.671881], [3.628667, 2.592106, 9.929], [3.662427, 8.436004, 8.579752], [2.368132, 4.401238, 8.759097], [3.623931, 2.807702, 7.562349], [3.659053, 6.137227, 7.56308], [4.874194, 4.434438, 6.300219], [4.9391, 7.968725, 6.289419], [3.654493, 6.115468, 5.01221], [3.613239, 2.785242, 5.062169], [4.878114, 6.656487, 14.486058], [-0.067314, 10.195261, 14.251454], [-1.301904, 8.501634, 15.612212], [4.874689, 4.403114, 15.42024], [-0.066405, 10.312511, 16.720229], [-1.301531, 6.22227, 16.551553], [4.880452, 4.549964, 17.857028], [4.877423, 8.038596, 17.666505], [-0.085437, 2.959432, 0.660027], [-0.089267, 6.451594, 0.468838], [6.096543, 4.775417, 1.773646], [4.854934, 0.686412, 1.589261], [-0.091829, 6.581407, 2.911315], [6.10103, 2.503804, 2.717324], [4.890145, 0.823267, 3.993012], [-0.089965, 4.31565, 3.874479], [1.17429, 8.359292, 13.236312], [6.109477, 4.832558, 13.31154], [4.870307, 2.971071, 12.087343], [4.871988, 6.549323, 12.076155], [6.105737, 4.808507, 10.872046], [-1.312464, 8.329048, 10.888428], [-0.084117, 6.599244, 9.667594], [6.108906, 2.592469, 9.926658], [-1.311338, 8.388608, 8.465613], [4.89349, 4.394415, 8.758733], [6.075602, 2.626918, 7.473744], [6.102875, 6.154034, 7.534114], [-0.085734, 4.412598, 6.298613], [-0.159289, 7.980261, 6.287337], [6.097548, 6.135905, 5.039455], [6.062141, 2.593032, 5.150669]]}, "relaxed_by_dft_angstrom": {"symbols": ["Co", "Co", "Co", "Co", "Co", "Co", "Co", "Co", "Co", "Co", "Co", "Co", "Co", "Co", "Co", "Co", "Co", "Co", "Co", "Co", "Co", "Co", "Co", "Co", "Co", "Co", "Co", "Co", "Co", "Zr", "Co", "Co", "Co", "Co", "Co", "Co", "Co", "Co", "Co", "Co", "Co", "Co", "Co", "Co", "Co", "Co", "Co", "Co", "Co", "Co", "Co", "Co", "Co", "Co", "Co", "Co", "Co", "Co", "Co", "Co", "Co", "Co", "Co", "Co", "Co", "Co", "Co", "Co", "Co", "Co", "Co", "Co", "Co", "Co", "Co", "Co", "Co", "Co", "Co", "Co", "Co", "Co", "Co", "Co", "Co", "Co", "Co", "Co", "Co", "Co", "Co", "Co", "Co", "Co", "Co", "Co"], "cell": [[7.4136, 0.0, 0.0], [-1.2356, 7.573413, 0.0], [-1.215007, 3.408036, 18.323157]], "positions": [[-0.065973, 6.651565, 14.486147], [2.404343, 10.191983, 14.254673], [1.170143, 8.49853, 15.622815], [-0.066454, 4.400528, 15.418587], [2.404352, 10.312102, 16.723876], [1.167635, 6.217774, 16.555622], [-0.069294, 4.550909, 17.852574], [-0.068505, 8.039609, 17.66896], [2.381601, 2.963892, 0.663295], [2.383439, 6.446319, 0.478868], [1.146315, 4.789317, 1.772682], [-0.083533, 0.691066, 1.624327], [2.388529, 6.619686, 2.941414], [1.138821, 2.515225, 2.718543], [-0.082418, 0.794497, 4.104304], [2.356362, 4.364529, 3.830938], [3.640862, 8.34781, 13.252463], [1.16647, 4.822374, 13.303854], [-0.071787, 2.956623, 12.089213], [-0.075772, 6.544111, 12.081446], [1.157813, 4.80993, 10.870415], [1.14765, 8.329266, 10.938783], [2.39506, 6.640638, 9.637304], [1.14728, 2.598719, 9.925708], [1.123529, 8.456476, 8.594134], [-0.082188, 4.351207, 8.725515], [1.193322, 2.640192, 7.471321], [1.103725, 6.145831, 7.557908], [2.370488, 4.522151, 6.302256], [2.393467, 8.151217, 6.291003], [1.100885, 6.125656, 5.016997], [1.188498, 2.606712, 5.153722], [2.405396, 6.644306, 14.485692], [4.876932, 10.189083, 14.250707], [3.638042, 8.497427, 15.623809], [2.403201, 4.398283, 15.419107], [4.877047, 10.312676, 16.710595], [3.640893, 6.216148, 16.55626], [2.404781, 4.557727, 17.846167], [2.404062, 8.035989, 17.674646], [4.858556, 2.964617, 0.660853], [4.859749, 6.448013, 0.46988], [3.618369, 4.792059, 1.783861], [2.382614, 0.684141, 1.587504], [4.862742, 6.600279, 2.903106], [3.621817, 2.495112, 2.715261], [2.350214, 0.842934, 3.986398], [4.889754, 4.356301, 3.834831], [-1.29839, 8.35412, 13.212066], [3.638742, 4.82162, 13.303359], [2.398755, 2.9638, 12.083773], [2.398001, 6.537197, 12.068978], [3.627825, 4.81523, 10.863588], [3.624512, 8.334812, 10.946382], [4.861465, 6.618768, 9.672943], [3.626438, 2.582146, 9.923672], [3.658068, 8.463012, 8.595993], [2.364895, 4.403604, 8.767321], [3.616848, 2.832829, 7.561655], [3.667748, 6.136749, 7.566013], [4.88816, 4.447518, 6.299945], [4.945074, 7.955829, 6.288775], [3.662269, 6.113363, 5.010645], [3.608304, 2.81779, 5.056572], [4.87798, 6.648795, 14.485158], [-0.068327, 10.188902, 14.252798], [-1.302055, 8.497892, 15.607763], [4.873863, 4.399714, 15.421214], [-0.066139, 10.312103, 16.718397], [-1.301788, 6.219926, 16.551681], [4.881546, 4.549644, 17.85488], [4.878269, 8.037358, 17.666463], [-0.084859, 2.960375, 0.652415], [-0.090354, 6.455925, 0.463132], [6.097559, 4.779808, 1.769215], [4.855784, 0.685977, 1.584895], [-0.092841, 6.578422, 2.911804], [6.103523, 2.505083, 2.716593], [4.890556, 0.844967, 3.987577], [-0.090236, 4.316355, 3.871004], [1.177101, 8.350165, 13.24708], [6.110365, 4.82192, 13.307626], [4.868791, 2.966193, 12.086707], [4.873594, 6.539317, 12.078626], [6.104077, 4.802382, 10.874999], [-1.313321, 8.3199, 10.880373], [-0.083097, 6.593996, 9.664657], [6.107899, 2.5896, 9.929079], [-1.311643, 8.394145, 8.458341], [4.895916, 4.392111, 8.762081], [6.074102, 2.628641, 7.475936], [6.104613, 6.152911, 7.53492], [-0.087237, 4.404162, 6.295409], [-0.166087, 7.969771, 6.288662], [6.099285, 6.139557, 5.040592], [6.060349, 2.595024, 5.150171]]}}, {"cell": "(10-13) twin boundary with one Zr", "site": "in place of one Co, 0.2 Å from site 1, with like sites only 2.33 Å apart, 11 neighbours at 2.47–2.67 Å and the next at 3.27, -0.3 µB", "energy_from_the_grain_eV": -0.189, "dft_version": "0.2.0", "k_mesh": [5, 4, 2], "energy_eV": -491687.0744404479, "stress_GPa": [[-0.8016, -0.0412, 0.0296], [-0.0412, -2.7964, 0.2074], [0.0296, 0.2074, -3.4363]], "total_site_moment_bohr_magnetons": 178.69, "start_made_by": "relaxation in the learned potential PET-OMat", "start_angstrom": {"symbols": ["Co", "Co", "Co", "Co", "Co", "Co", "Co", "Co", "Co", "Co", "Co", "Co", "Co", "Co", "Co", "Co", "Co", "Co", "Co", "Co", "Co", "Co", "Co", "Co", "Co", "Co", "Co", "Co", "Co", "Co", "Co", "Co", "Co", "Co", "Co", "Co", "Co", "Co", "Co", "Co", "Co", "Co", "Co", "Co", "Co", "Co", "Co", "Co", "Co", "Co", "Co", "Co", "Co", "Co", "Co", "Co", "Co", "Co", "Co", "Co", "Co", "Co", "Co", "Zr", "Co", "Co", "Co", "Co", "Co", "Co", "Co", "Co", "Co", "Co", "Co", "Co", "Co", "Co", "Co", "Co", "Co", "Co", "Co", "Co", "Co", "Co", "Co", "Co", "Co", "Co", "Co", "Co", "Co", "Co", "Co", "Co"], "cell": [[7.4136, 0.0, 0.0], [-1.2356, 7.573413, 0.0], [-1.215007, 3.408036, 18.323157]], "positions": [[-0.066402, 6.662027, 14.480034], [2.403698, 10.199232, 14.249288], [1.169202, 8.500993, 15.612752], [-0.067828, 4.403783, 15.416138], [2.404724, 10.309476, 16.716376], [1.168674, 6.21699, 16.547383], [-0.067858, 4.543812, 17.854097], [-0.06829, 8.032247, 17.660846], [2.380037, 2.951739, 0.654876], [2.385778, 6.437727, 0.467651], [1.14723, 4.766153, 1.765151], [-0.086883, 0.689011, 1.612899], [2.385751, 6.5831, 2.90661], [1.165007, 2.494047, 2.735062], [-0.084345, 0.789292, 4.083376], [2.357071, 4.375608, 3.838256], [3.642821, 8.365703, 13.221848], [1.16404, 4.840591, 13.306096], [-0.073617, 2.972356, 12.069666], [-0.074837, 6.561331, 12.068515], [1.150607, 4.821006, 10.863672], [1.142883, 8.338105, 10.89471], [2.391802, 6.643092, 9.670097], [1.157982, 2.60196, 9.895269], [1.154622, 8.405919, 8.467256], [-0.084618, 4.370677, 8.712853], [1.195196, 2.682017, 7.448385], [1.121689, 6.181247, 7.559219], [2.346139, 4.527069, 6.368515], [2.393559, 7.834551, 6.355467], [1.139618, 6.143923, 5.044311], [1.060273, 2.663729, 5.107917], [2.404962, 6.659881, 14.482537], [4.877009, 10.198596, 14.24715], [3.638928, 8.500447, 15.614008], [2.402543, 4.40243, 15.416067], [4.875443, 10.308172, 16.713839], [3.640509, 6.215987, 16.547737], [2.405516, 4.543236, 17.853112], [2.404477, 8.031841, 17.666863], [4.860352, 2.950342, 0.654276], [4.85627, 6.439335, 0.466686], [3.622116, 4.754761, 1.789995], [2.3839, 0.673996, 1.596592], [4.865735, 6.57513, 2.899945], [3.621389, 2.479227, 2.679316], [2.334727, 0.719786, 4.035733], [4.88938, 4.376791, 3.841917], [-1.299381, 8.368826, 13.209174], [3.637681, 4.840951, 13.309761], [2.389229, 2.982863, 12.093562], [2.39452, 6.560838, 12.073095], [3.632202, 4.83894, 10.876126], [3.630718, 8.34218, 10.903615], [4.867834, 6.646861, 9.665059], [3.629161, 2.608594, 10.007162], [3.62907, 8.405381, 8.467928], [2.375447, 4.425891, 8.774376], [3.631183, 2.724135, 7.720675], [3.647313, 6.172886, 7.560762], [4.916171, 4.523747, 6.363303], [4.825516, 8.052968, 6.266815], [3.629858, 6.09268, 5.045858], [3.621162, 2.526392, 5.292004], [4.877926, 6.661198, 14.481986], [-0.069871, 10.198596, 14.247423], [-1.302405, 8.500954, 15.607837], [4.875625, 4.403495, 15.41656], [-0.066611, 10.308938, 16.71597], [-1.302003, 6.217526, 16.550991], [4.878683, 4.541546, 17.855526], [4.8769, 8.031448, 17.660237], [-0.086372, 2.949496, 0.669642], [-0.090188, 6.443206, 0.462911], [6.092988, 4.759971, 1.762467], [4.857278, 0.672346, 1.600641], [-0.093426, 6.576373, 2.894867], [6.072216, 2.489718, 2.738785], [4.907594, 0.700807, 4.051001], [-0.091084, 4.373755, 3.839455], [1.172481, 8.367459, 13.2176], [6.110592, 4.840439, 13.306696], [4.87689, 2.982977, 12.095034], [4.874955, 6.561723, 12.072029], [6.107919, 4.819166, 10.865016], [-1.312732, 8.346602, 10.879782], [-0.087015, 6.619443, 9.657683], [6.097736, 2.597829, 9.896358], [-1.313102, 8.441556, 8.450554], [4.889045, 4.427615, 8.770322], [6.063214, 2.672068, 7.446055], [6.109547, 6.235951, 7.521643], [-0.087746, 4.460801, 6.294457], [-0.050535, 8.073819, 6.265742], [6.099737, 6.189, 5.05523], [6.181854, 2.652545, 5.110142]]}, "relaxed_by_dft_angstrom": {"symbols": ["Co", "Co", "Co", "Co", "Co", "Co", "Co", "Co", "Co", "Co", "Co", "Co", "Co", "Co", "Co", "Co", "Co", "Co", "Co", "Co", "Co", "Co", "Co", "Co", "Co", "Co", "Co", "Co", "Co", "Co", "Co", "Co", "Co", "Co", "Co", "Co", "Co", "Co", "Co", "Co", "Co", "Co", "Co", "Co", "Co", "Co", "Co", "Co", "Co", "Co", "Co", "Co", "Co", "Co", "Co", "Co", "Co", "Co", "Co", "Co", "Co", "Co", "Co", "Zr", "Co", "Co", "Co", "Co", "Co", "Co", "Co", "Co", "Co", "Co", "Co", "Co", "Co", "Co", "Co", "Co", "Co", "Co", "Co", "Co", "Co", "Co", "Co", "Co", "Co", "Co", "Co", "Co", "Co", "Co", "Co", "Co"], "cell": [[7.4136, 0.0, 0.0], [-1.2356, 7.573413, 0.0], [-1.215007, 3.408036, 18.323157]], "positions": [[-0.067077, 6.657544, 14.481326], [2.403715, 10.194568, 14.246388], [1.169206, 8.496057, 15.612089], [-0.068317, 4.400398, 15.41644], [2.405307, 10.306454, 16.714166], [1.169733, 6.213002, 16.545952], [-0.068558, 4.543779, 17.853726], [-0.069862, 8.033922, 17.655516], [2.376993, 2.9486, 0.650614], [2.384901, 6.437851, 0.461629], [1.146717, 4.766829, 1.761677], [-0.087567, 0.69577, 1.616637], [2.385128, 6.574778, 2.900022], [1.171302, 2.500997, 2.738044], [-0.082357, 0.792492, 4.085306], [2.352875, 4.383401, 3.829294], [3.642732, 8.357192, 13.223236], [1.164009, 4.835118, 13.304137], [-0.074272, 2.968338, 12.072515], [-0.075943, 6.559138, 12.071159], [1.151699, 4.813399, 10.868471], [1.137242, 8.329472, 10.89004], [2.392698, 6.638849, 9.664034], [1.158194, 2.602116, 9.905162], [1.155059, 8.410958, 8.458247], [-0.087829, 4.370532, 8.720789], [1.182583, 2.685181, 7.448748], [1.113755, 6.188501, 7.564192], [2.336141, 4.535847, 6.378605], [2.396356, 7.805812, 6.359215], [1.141013, 6.163571, 5.044005], [1.05692, 2.682539, 5.110757], [2.404843, 6.654161, 14.480735], [4.875786, 10.193472, 14.246885], [3.637975, 8.495225, 15.612694], [2.402063, 4.397149, 15.413206], [4.876274, 10.305917, 16.71191], [3.63829, 6.212973, 16.544417], [2.405732, 4.542328, 17.854343], [2.404675, 8.029718, 17.666409], [4.864889, 2.946997, 0.647977], [4.857775, 6.441335, 0.466152], [3.621345, 4.749007, 1.794526], [2.385077, 0.670599, 1.60265], [4.869533, 6.573438, 2.900003], [3.622166, 2.493286, 2.65046], [2.330833, 0.72271, 4.036617], [4.895576, 4.390813, 3.832118], [-1.299721, 8.363409, 13.207824], [3.638049, 4.832289, 13.309839], [2.387893, 2.978711, 12.094657], [2.393301, 6.557425, 12.068558], [3.631276, 4.834402, 10.876293], [3.630987, 8.333025, 10.898778], [4.866564, 6.645713, 9.66423], [3.627769, 2.607866, 10.028559], [3.630704, 8.411127, 8.459792], [2.376496, 4.422861, 8.779646], [3.632153, 2.736848, 7.743445], [3.649489, 6.176937, 7.57012], [4.928075, 4.525147, 6.372067], [4.825687, 8.060908, 6.261493], [3.629029, 6.094112, 5.042842], [3.624948, 2.542842, 5.282035], [4.87747, 6.656879, 14.482529], [-0.069475, 10.193248, 14.246861], [-1.302563, 8.498682, 15.602876], [4.875189, 4.400827, 15.413733], [-0.067419, 10.307757, 16.71547], [-1.303043, 6.212802, 16.553749], [4.878624, 4.539315, 17.855071], [4.877135, 8.034931, 17.653284], [-0.087226, 2.948982, 0.666566], [-0.091347, 6.444579, 0.466116], [6.096328, 4.755831, 1.758238], [4.85602, 0.670039, 1.603577], [-0.09531, 6.575993, 2.889297], [6.063318, 2.492648, 2.744325], [4.912097, 0.698951, 4.056371], [-0.091061, 4.38789, 3.847602], [1.173117, 8.360022, 13.219078], [6.112113, 4.835476, 13.304718], [4.879452, 2.979555, 12.097735], [4.876543, 6.557597, 12.072515], [6.105176, 4.814471, 10.871188], [-1.312768, 8.344094, 10.875192], [-0.088664, 6.613412, 9.655953], [6.093732, 2.599119, 9.905943], [-1.313529, 8.440805, 8.450633], [4.887528, 4.427144, 8.774657], [6.07753, 2.672161, 7.441386], [6.111038, 6.243424, 7.518606], [-0.086261, 4.47133, 6.298824], [-0.049159, 8.082871, 6.260318], [6.09842, 6.208447, 5.063505], [6.193725, 2.665931, 5.110946]]}}, {"cell": "(10-13) twin boundary with one Zr", "site": "in place of one Co, 0.2 Å from site 1, with like sites only 2.33 Å apart, 11 neighbours at 2.46–2.66 Å and the next at 3.27, -0.3 µB", "energy_from_the_grain_eV": -0.169, "dft_version": "0.2.0", "k_mesh": [5, 4, 2], "energy_eV": -491687.0473913314, "stress_GPa": [[-0.6871, -0.0344, 0.0276], [-0.0344, -2.7452, 0.9233], [0.0276, 0.9233, -3.5941]], "total_site_moment_bohr_magnetons": 178.62, "start_made_by": "relaxation in the learned potential PET-OMat", "start_angstrom": {"symbols": ["Co", "Co", "Co", "Co", "Co", "Co", "Co", "Co", "Co", "Co", "Co", "Co", "Co", "Co", "Co", "Co", "Co", "Co", "Co", "Co", "Co", "Co", "Co", "Co", "Co", "Co", "Co", "Co", "Co", "Co", "Co", "Co", "Co", "Co", "Co", "Co", "Co", "Co", "Co", "Co", "Co", "Co", "Co", "Co", "Co", "Co", "Co", "Co", "Co", "Co", "Co", "Co", "Co", "Co", "Co", "Co", "Co", "Co", "Co", "Co", "Co", "Co", "Co", "Co", "Co", "Co", "Co", "Co", "Co", "Co", "Co", "Co", "Co", "Co", "Co", "Co", "Co", "Co", "Co", "Co", "Co", "Co", "Co", "Co", "Co", "Co", "Co", "Co", "Co", "Co", "Zr", "Co", "Co", "Co", "Co", "Co"], "cell": [[7.4136, 0.0, 0.0], [-1.2356, 7.573413, 0.0], [-1.215007, 3.408036, 18.323157]], "positions": [[-0.06477, 6.654927, 14.489308], [2.401587, 10.193085, 14.255714], [1.168703, 8.500962, 15.617376], [-0.067894, 4.403557, 15.425071], [2.403726, 10.315906, 16.723509], [1.168765, 6.224221, 16.561818], [-0.063107, 4.553161, 17.864819], [-0.064153, 8.046457, 17.671142], [2.384728, 2.964436, 0.678554], [2.381732, 6.460055, 0.476399], [1.156713, 4.786023, 1.782041], [-0.081593, 0.694552, 1.612503], [2.37862, 6.601934, 2.920539], [1.147421, 2.506309, 2.746355], [-0.084903, 0.800886, 4.099071], [2.37809, 4.333143, 3.884459], [3.643093, 8.35456, 13.233697], [1.166769, 4.828472, 13.317195], [-0.070312, 2.960599, 12.096106], [-0.070208, 6.543419, 12.078719], [1.160905, 4.792451, 10.884664], [1.15414, 8.33422, 10.898152], [2.384749, 6.597484, 9.683641], [1.13734, 2.580605, 9.897665], [1.157919, 8.392764, 8.484651], [-0.043243, 4.418088, 8.76184], [1.248836, 2.681798, 7.514688], [1.161844, 6.20643, 7.519835], [2.384054, 4.460131, 6.305612], [2.418893, 8.071341, 6.314039], [1.163585, 6.214252, 5.051612], [1.112182, 2.640697, 5.178918], [2.403541, 6.655754, 14.491202], [4.874898, 10.193348, 14.257699], [3.639108, 8.502207, 15.621876], [2.40292, 4.404022, 15.425937], [4.875823, 10.315676, 16.725552], [3.639767, 6.222473, 16.555604], [2.403315, 4.553268, 17.864881], [2.40125, 8.046628, 17.672713], [4.843561, 2.971831, 0.65761], [4.852378, 6.458027, 0.474746], [3.611072, 4.787915, 1.784493], [2.387163, 0.703308, 1.629171], [4.85711, 6.615623, 2.910713], [3.621423, 2.509605, 2.748112], [2.386467, 0.835135, 4.119791], [4.841593, 4.379482, 3.827245], [-1.300369, 8.354411, 13.229739], [3.636529, 4.829155, 13.317247], [2.39793, 2.957937, 12.078388], [2.395351, 6.544817, 12.081878], [3.628203, 4.79941, 10.881613], [3.624619, 8.323284, 10.917039], [4.862574, 6.610185, 9.67196], [3.644219, 2.585297, 9.903057], [3.572617, 8.319981, 8.528033], [2.389281, 4.411867, 8.758106], [3.54427, 2.694753, 7.520624], [3.61727, 6.162569, 7.529052], [4.815215, 4.524209, 6.231089], [4.86347, 7.852399, 6.223978], [3.591296, 6.163528, 5.016438], [3.654918, 2.648982, 5.179101], [4.876489, 6.653684, 14.489873], [-0.066292, 10.192655, 14.254624], [-1.302339, 8.501842, 15.619973], [4.874856, 4.402357, 15.425636], [-0.066291, 10.314292, 16.721156], [-1.301887, 6.222044, 16.555015], [4.875741, 4.556759, 17.866242], [4.875948, 8.043209, 17.670427], [-0.07414, 2.971897, 0.656008], [-0.082366, 6.458646, 0.474768], [6.093713, 4.798916, 1.771269], [4.848839, 0.693007, 1.617433], [-0.079322, 6.620953, 2.913904], [6.092789, 2.505312, 2.645442], [4.855415, 0.802286, 4.099125], [-0.066321, 4.382593, 3.83048], [1.170693, 8.357838, 13.220944], [6.108701, 4.827936, 13.312225], [4.864948, 2.962814, 12.096452], [4.869236, 6.542688, 12.078218], [6.102534, 4.799483, 10.86042], [-1.315759, 8.319956, 10.910731], [-0.071673, 6.598397, 9.677696], [6.100249, 2.579636, 9.979004], [-1.259565, 8.298503, 8.51216], [4.836394, 4.418536, 8.766426], [6.103573, 2.565229, 7.349861], [6.102954, 6.110617, 7.52666], [-0.02463, 4.524474, 6.236142], [-0.1154, 8.049816, 6.311337], [6.112293, 6.155453, 5.015032], [6.092375, 2.685138, 4.921198]]}, "relaxed_by_dft_angstrom": {"symbols": ["Co", "Co", "Co", "Co", "Co", "Co", "Co", "Co", "Co", "Co", "Co", "Co", "Co", "Co", "Co", "Co", "Co", "Co", "Co", "Co", "Co", "Co", "Co", "Co", "Co", "Co", "Co", "Co", "Co", "Co", "Co", "Co", "Co", "Co", "Co", "Co", "Co", "Co", "Co", "Co", "Co", "Co", "Co", "Co", "Co", "Co", "Co", "Co", "Co", "Co", "Co", "Co", "Co", "Co", "Co", "Co", "Co", "Co", "Co", "Co", "Co", "Co", "Co", "Co", "Co", "Co", "Co", "Co", "Co", "Co", "Co", "Co", "Co", "Co", "Co", "Co", "Co", "Co", "Co", "Co", "Co", "Co", "Co", "Co", "Co", "Co", "Co", "Co", "Co", "Co", "Zr", "Co", "Co", "Co", "Co", "Co"], "cell": [[7.4136, 0.0, 0.0], [-1.2356, 7.573413, 0.0], [-1.215007, 3.408036, 18.323157]], "positions": [[-0.063628, 6.650772, 14.488639], [2.40123, 10.189143, 14.257674], [1.168771, 8.499136, 15.610801], [-0.068561, 4.401512, 15.427124], [2.404498, 10.314851, 16.720629], [1.168424, 6.222349, 16.565137], [-0.061765, 4.551918, 17.863056], [-0.063449, 8.046692, 17.669146], [2.38398, 2.962544, 0.675788], [2.381566, 6.461723, 0.474013], [1.155412, 4.788855, 1.776494], [-0.079315, 0.689419, 1.613787], [2.379284, 6.601253, 2.918299], [1.145421, 2.513677, 2.741167], [-0.083399, 0.812163, 4.097231], [2.37651, 4.337676, 3.877272], [3.644857, 8.343977, 13.241653], [1.168799, 4.823076, 13.32001], [-0.067238, 2.952294, 12.10336], [-0.067756, 6.535244, 12.077762], [1.163002, 4.7718, 10.89468], [1.149135, 8.335052, 10.887893], [2.381246, 6.585226, 9.689454], [1.126099, 2.579136, 9.890748], [1.160729, 8.397173, 8.479071], [-0.043144, 4.429874, 8.773036], [1.256932, 2.691878, 7.508743], [1.160537, 6.226822, 7.511092], [2.385396, 4.471821, 6.302937], [2.423122, 8.086393, 6.316485], [1.164937, 6.223964, 5.05518], [1.122564, 2.648366, 5.179256], [2.402772, 6.650564, 14.490171], [4.875632, 10.187695, 14.260461], [3.638841, 8.499137, 15.62277], [2.403193, 4.401015, 15.430604], [4.87611, 10.312008, 16.727816], [3.639627, 6.219928, 16.554907], [2.402512, 4.552347, 17.862959], [2.400469, 8.04647, 17.671917], [4.840881, 2.97502, 0.656038], [4.852173, 6.455381, 0.477647], [3.61273, 4.788437, 1.780442], [2.387898, 0.70729, 1.633719], [4.858613, 6.614837, 2.912604], [3.62264, 2.514815, 2.740377], [2.385269, 0.839279, 4.121435], [4.844047, 4.376785, 3.826114], [-1.298189, 8.345698, 13.232475], [3.635306, 4.822646, 13.320183], [2.398745, 2.952856, 12.080911], [2.392511, 6.53698, 12.081592], [3.626705, 4.787325, 10.889201], [3.619138, 8.316721, 10.919168], [4.859155, 6.602614, 9.681793], [3.650009, 2.588304, 9.900801], [3.562903, 8.319232, 8.537804], [2.38629, 4.4233, 8.74679], [3.538531, 2.712602, 7.515191], [3.619855, 6.187398, 7.530218], [4.805504, 4.534067, 6.223991], [4.866566, 7.836209, 6.203577], [3.586615, 6.173388, 5.010731], [3.647339, 2.65916, 5.176298], [4.878086, 6.64804, 14.492524], [-0.065029, 10.18855, 14.255626], [-1.302009, 8.498124, 15.619109], [4.875021, 4.398093, 15.429837], [-0.06649, 10.313625, 16.717438], [-1.302113, 6.2189, 16.556185], [4.875662, 4.557185, 17.870122], [4.875995, 8.040032, 17.668607], [-0.07063, 2.975434, 0.653904], [-0.082273, 6.455917, 0.478111], [6.093867, 4.797159, 1.77324], [4.844753, 0.687979, 1.618331], [-0.080551, 6.624809, 2.912925], [6.09332, 2.498826, 2.634695], [4.855013, 0.812032, 4.099736], [-0.067747, 4.382771, 3.830086], [1.172421, 8.352947, 13.216128], [6.110328, 4.820885, 13.311715], [4.863206, 2.954769, 12.104764], [4.868417, 6.533686, 12.084464], [6.100169, 4.783964, 10.862047], [-1.315758, 8.311723, 10.910952], [-0.066053, 6.586125, 9.6759], [6.098546, 2.579971, 10.008828], [-1.248839, 8.293577, 8.516461], [4.833875, 4.428433, 8.777103], [6.102662, 2.571976, 7.360592], [6.100765, 6.117201, 7.528799], [-0.014384, 4.526512, 6.230789], [-0.116963, 8.063121, 6.313795], [6.113425, 6.162199, 5.007699], [6.09347, 2.701123, 4.901445]]}}, {"cell": "clean Σ7(0001) twist boundary", "dft_version": "0.2.0", "k_mesh": [5, 5, 2], "energy_eV": -431046.17620130535, "stress_GPa": [[-1.3442, -0.006, 0.0108], [-0.006, -1.329, -0.0313], [0.0108, -0.0313, -3.2466]], "total_site_moment_bohr_magnetons": 160.09, "start_made_by": "relaxation in the learned potential PET-OMat", "start_angstrom": {"symbols": ["Co", "Co", "Co", "Co", "Co", "Co", "Co", "Co", "Co", "Co", "Co", "Co", "Co", "Co", "Co", "Co", "Co", "Co", "Co", "Co", "Co", "Co", "Co", "Co", "Co", "Co", "Co", "Co", "Co", "Co", "Co", "Co", "Co", "Co", "Co", "Co", "Co", "Co", "Co", "Co", "Co", "Co", "Co", "Co", "Co", "Co", "Co", "Co", "Co", "Co", "Co", "Co", "Co", "Co", "Co", "Co", "Co", "Co", "Co", "Co", "Co", "Co", "Co", "Co", "Co", "Co", "Co", "Co", "Co", "Co", "Co", "Co", "Co", "Co", "Co", "Co", "Co", "Co", "Co", "Co", "Co", "Co", "Co", "Co"], "cell": [[6.178, 2.140122, 0.0], [1.2356, 6.420366, 0.0], [1.2356, -3.56687, 24.167073]], "positions": [[3.109958, 3.232717, 21.205928], [8.099019, 4.728176, 19.216501], [3.102737, -1.06841, 21.168282], [1.842533, -1.735277, 19.167559], [4.30839, 1.082923, 21.205928], [3.066512, 0.329176, 19.167559], [5.570951, 3.195693, 21.205928], [4.329766, 2.503778, 19.193029], [5.565366, -1.063092, 21.180393], [5.607125, 4.547676, 19.216501], [6.792076, 1.072266, 21.168282], [5.461155, 0.375604, 19.216501], [8.036886, 3.227232, 21.168282], [6.844653, 2.497068, 19.167559], [0.62075, 0.366037, 1.018913], [8.038783, 4.641519, 23.182431], [1.853599, 2.504658, 1.017459], [1.856845, -1.771724, 23.183884], [3.093213, 4.64079, 1.018913], [3.09092, 0.359794, 23.183884], [4.332936, 6.784751, 1.018913], [4.329766, 2.503778, 23.198662], [4.329766, 2.503778, 1.002681], [4.326596, -1.777195, 23.182431], [5.568612, 4.647761, 1.017459], [5.56632, 0.366766, 23.182431], [6.802687, 6.77928, 1.017459], [6.805933, 2.502897, 23.183884], [0.560513, 0.27938, 4.984842], [5.549575, 1.774838, 2.995415], [1.814879, 2.510487, 5.033784], [0.622646, 1.780323, 3.033061], [3.198378, 4.631952, 4.984842], [1.867456, 3.935289, 3.033061], [3.052408, 0.459879, 4.984842], [3.094166, 6.070648, 3.02095], [4.329766, 2.503778, 5.008314], [3.088582, 1.811862, 2.995415], [5.593021, 4.678379, 5.033784], [4.351142, 3.924633, 2.995415], [6.816999, 6.742833, 5.033784], [5.556796, 6.075965, 3.033061], [1.35106, -1.677017, 15.078952], [6.196111, 0.234161, 17.068379], [4.862754, 3.838095, 15.116598], [3.460077, 3.582513, 17.117321], [7.140845, 2.893567, 15.078952], [5.698824, 2.717583, 17.117321], [3.261794, -0.125582, 15.078952], [1.858566, -0.349718, 17.091851], [6.800966, 5.357274, 15.104486], [4.126539, -1.165478, 17.068379], [2.90772, 2.2982, 15.116598], [7.609048, 4.162406, 17.068379], [5.218825, 1.375039, 15.116598], [3.830398, 1.211237, 17.117321], [2.564355, 4.742569, 11.098894], [6.095178, 0.264987, 13.102449], [4.855951, 3.824851, 11.100347], [3.448776, 3.620003, 13.100996], [7.151322, 2.913273, 11.098894], [5.736941, 2.708625, 13.100996], [3.273622, -0.144509, 11.098894], [1.858566, -0.349718, 13.086218], [6.800966, 5.357274, 11.115126], [5.38591, 5.152064, 13.102449], [2.922591, 2.298931, 11.100347], [1.508211, 2.094282, 13.102449], [5.210756, 1.387552, 11.100347], [3.803581, 1.182705, 13.100996], [2.463421, 4.773394, 7.132964], [7.308473, 6.684573, 9.122391], [4.829134, 3.796319, 7.084023], [3.440708, 3.632517, 9.084745], [1.050484, 0.84515, 7.132964], [5.751812, 2.709356, 9.084745], [4.532993, 6.173033, 7.132964], [1.858566, -0.349718, 9.096857], [6.800966, 5.357274, 7.109492], [5.397738, 5.133138, 9.122391], [2.960709, 2.289972, 7.084023], [1.518688, 2.113989, 9.122391], [5.199456, 1.425042, 7.084023], [3.796779, 1.169461, 9.084745]]}, "relaxed_by_dft_angstrom": {"symbols": ["Co", "Co", "Co", "Co", "Co", "Co", "Co", "Co", "Co", "Co", "Co", "Co", "Co", "Co", "Co", "Co", "Co", "Co", "Co", "Co", "Co", "Co", "Co", "Co", "Co", "Co", "Co", "Co", "Co", "Co", "Co", "Co", "Co", "Co", "Co", "Co", "Co", "Co", "Co", "Co", "Co", "Co", "Co", "Co", "Co", "Co", "Co", "Co", "Co", "Co", "Co", "Co", "Co", "Co", "Co", "Co", "Co", "Co", "Co", "Co", "Co", "Co", "Co", "Co", "Co", "Co", "Co", "Co", "Co", "Co", "Co", "Co", "Co", "Co", "Co", "Co", "Co", "Co", "Co", "Co", "Co", "Co", "Co", "Co"], "cell": [[6.178, 2.140122, 0.0], [1.2356, 6.420366, 0.0], [1.2356, -3.56687, 24.167073]], "positions": [[3.113488, 3.237392, 21.178122], [8.104955, 4.732617, 19.207993], [3.109112, -1.064983, 21.14821], [1.845696, -1.74068, 19.164713], [4.302576, 1.083643, 21.178122], [3.06961, 0.334617, 19.164713], [5.573234, 3.190298, 21.178122], [4.329766, 2.503778, 19.206269], [5.565366, -1.063092, 21.175832], [5.608003, 4.540315, 19.207993], [6.791856, 1.065032, 21.14821], [5.454341, 0.378523, 19.207993], [8.030731, 3.231041, 21.14821], [6.838393, 2.497031, 19.164713], [0.619379, 0.366729, 1.002921], [8.040153, 4.640826, 23.198422], [1.853692, 2.502887, 0.995248], [1.855358, -1.77269, 23.206095], [3.093298, 4.639257, 1.002921], [3.0925, 0.358989, 23.206095], [4.334221, 6.785591, 1.002921], [4.329766, 2.503778, 23.218346], [4.329766, 2.503778, 0.982997], [4.325311, -1.778036, 23.198422], [5.567032, 4.648567, 0.995248], [5.566234, 0.368299, 23.198422], [6.804175, 6.780246, 0.995248], [6.805841, 2.504668, 23.206095], [0.554578, 0.274939, 4.99335], [5.546044, 1.770163, 3.023222], [1.821139, 2.510525, 5.03663], [0.628802, 1.776515, 3.053133], [3.205192, 4.629032, 4.99335], [1.867677, 3.942524, 3.053133], [3.051529, 0.467241, 4.99335], [3.094166, 6.070648, 3.025511], [4.329766, 2.503778, 4.995074], [3.086298, 1.817257, 3.023222], [5.589923, 4.672939, 5.03663], [4.356956, 3.923913, 3.023222], [6.813837, 6.748235, 5.03663], [5.55042, 6.072539, 3.053133], [1.356725, -1.678507, 15.106758], [6.203522, 0.234343, 17.076887], [4.869883, 3.839346, 15.13667], [3.459219, 3.588715, 17.120167], [7.136722, 2.889405, 15.106758], [5.704623, 2.715225, 17.120167], [3.260251, -0.119931, 15.106758], [1.858566, -0.349718, 17.078611], [6.800966, 5.357274, 15.109048], [4.122676, -1.15915, 17.076887], [2.903072, 2.303748, 15.13667], [7.6055, 4.155896, 17.076887], [5.216344, 1.368239, 15.13667], [3.825457, 1.207394, 17.120167], [2.563706, 4.741177, 11.114885], [6.095826, 0.266379, 13.086458], [4.854928, 3.8263, 11.122559], [3.44701, 3.619842, 13.078785], [7.15044, 2.914531, 11.114885], [5.737685, 2.710235, 13.078785], [3.275152, -0.144374, 11.114885], [1.858566, -0.349718, 13.066533], [6.800966, 5.357274, 11.13481], [5.384381, 5.15193, 13.086458], [2.921848, 2.29732, 11.122559], [1.509092, 2.093025, 13.086458], [5.212523, 1.387713, 11.122559], [3.804604, 1.181256, 13.078785], [2.45601, 4.773212, 7.124457], [7.302807, 6.686062, 9.094585], [4.834076, 3.800162, 7.081176], [3.443188, 3.639317, 9.064674], [1.054032, 0.851659, 7.124457], [5.756461, 2.703808, 9.064674], [4.536856, 6.166706, 7.124457], [1.858566, -0.349718, 9.092295], [6.800966, 5.357274, 7.122733], [5.399281, 5.127486, 9.094585], [2.95491, 2.292331, 7.081176], [1.52281, 2.118151, 9.094585], [5.200313, 1.418841, 7.081176], [3.78965, 1.168209, 9.064674]]}}, {"cell": "Σ7(0001) twist boundary with one Zr", "site": "in place of one Co, 0.4 Å from site 1, with like sites only 2.26 Å apart, 16 neighbours at 2.40–3.08 Å and the next at 3.57, -0.3 µB", "energy_from_the_grain_eV": -0.578, "dft_version": "0.2.0", "k_mesh": [5, 5, 2], "energy_eV": -430109.5360014434, "stress_GPa": [[-3.4762, 0.0021, 0.0267], [0.0021, -3.4631, 0.0025], [0.0267, 0.0025, -5.5464]], "total_site_moment_bohr_magnetons": 155.81, "start_made_by": "relaxation in the learned potential PET-OMat", "start_angstrom": {"symbols": ["Co", "Co", "Co", "Co", "Co", "Co", "Co", "Co", "Co", "Co", "Co", "Co", "Co", "Co", "Co", "Co", "Co", "Co", "Co", "Co", "Co", "Co", "Co", "Co", "Co", "Co", "Co", "Co", "Zr", "Co", "Co", "Co", "Co", "Co", "Co", "Co", "Co", "Co", "Co", "Co", "Co", "Co", "Co", "Co", "Co", "Co", "Co", "Co", "Co", "Co", "Co", "Co", "Co", "Co", "Co", "Co", "Co", "Co", "Co", "Co", "Co", "Co", "Co", "Co", "Co", "Co", "Co", "Co", "Co", "Co", "Co", "Co", "Co", "Co", "Co", "Co", "Co", "Co", "Co", "Co", "Co", "Co", "Co", "Co"], "cell": [[6.178, 2.140122, 0.0], [1.2356, 6.420366, 0.0], [1.2356, -3.56687, 24.167073]], "positions": [[3.276506, 3.426429, 21.162815], [8.238272, 4.888355, 19.166415], [3.292226, -0.875562, 21.155166], [2.062727, -1.60966, 19.172079], [4.47857, 1.281454, 21.147432], [3.205716, 0.490993, 19.21212], [5.739432, 3.402152, 21.138165], [4.469429, 2.705364, 19.188164], [5.755491, -0.837089, 21.17068], [5.85186, 4.821566, 19.206456], [6.995372, 1.275416, 21.145899], [5.700908, 0.673462, 19.206456], [8.200427, 3.438752, 21.145899], [6.973512, 2.70834, 19.163377], [0.800404, 0.568951, 0.988886], [8.218738, 4.848007, 23.182812], [2.037634, 2.713681, 0.953483], [2.035063, -1.574654, 23.189031], [3.279101, 4.843291, 0.959702], [3.271145, 0.565843, 23.177002], [4.513667, 6.994078, 0.957929], [4.507407, 2.710008, 23.186504], [4.502368, 2.704989, 0.95601], [4.510388, -1.574851, 23.170783], [5.736696, 4.850298, 0.95171], [5.744398, 0.573549, 23.170783], [6.983353, 6.983987, 0.95171], [6.979682, 2.710151, 23.176555], [0.79584, 0.563817, 5.217615], [5.710262, 1.968583, 2.974284], [2.047262, 2.821229, 4.974403], [0.804288, 2.028383, 2.966549], [3.375672, 4.78604, 4.980068], [2.05786, 4.183298, 2.988327], [3.380783, 0.626981, 4.986096], [3.307, 6.259813, 2.951035], [4.409068, 2.655117, 4.958319], [3.22511, 1.997484, 2.996062], [5.642256, 4.911505, 4.980431], [4.539706, 4.096392, 2.996062], [6.966744, 6.874219, 4.980431], [5.737798, 6.271824, 2.979058], [1.173682, -1.870328, 15.157199], [5.962994, -0.044545, 17.08892], [4.693196, 3.611007, 15.149466], [3.272121, 3.427959, 17.130889], [6.975653, 2.704219, 15.125415], [5.609599, 2.484794, 17.120842], [3.092096, -0.318871, 15.147456], [1.681348, -0.51276, 17.104758], [6.607013, 5.139585, 15.124209], [3.868148, -1.442126, 17.08892], [2.724593, 2.109531, 15.149466], [7.472629, 4.004112, 17.126507], [5.05819, 1.163156, 15.139723], [3.693185, 1.053994, 17.083255], [2.375847, 4.516274, 11.161596], [5.924536, 0.057739, 13.126779], [4.669279, 3.651621, 11.167817], [3.27121, 3.421594, 13.117588], [6.978893, 2.709638, 11.161372], [5.564593, 2.508463, 13.100229], [3.112189, -0.344717, 11.167955], [1.684265, -0.557206, 13.102756], [6.616109, 5.164488, 11.171648], [5.209461, 4.948688, 13.126779], [2.771384, 2.095816, 11.167817], [1.336092, 1.893993, 13.106449], [5.036321, 1.165544, 11.174176], [3.627469, 0.978402, 13.120559], [2.335649, 4.548723, 7.067141], [7.135504, 6.512008, 9.077476], [4.719017, 3.66735, 7.072805], [3.275456, 3.428556, 9.058776], [0.805324, 0.574768, 7.554348], [5.483462, 2.491445, 9.209752], [4.296956, 6.015136, 7.071503], [1.735323, -0.62592, 9.225265], [6.689501, 5.145471, 7.093252], [5.250969, 4.942131, 9.077476], [2.755992, 2.055214, 7.072805], [1.373311, 1.977987, 9.202018], [5.015183, 1.232247, 7.077167], [3.599198, 0.945831, 9.08521]]}, "relaxed_by_dft_angstrom": {"symbols": ["Co", "Co", "Co", "Co", "Co", "Co", "Co", "Co", "Co", "Co", "Co", "Co", "Co", "Co", "Co", "Co", "Co", "Co", "Co", "Co", "Co", "Co", "Co", "Co", "Co", "Co", "Co", "Co", "Zr", "Co", "Co", "Co", "Co", "Co", "Co", "Co", "Co", "Co", "Co", "Co", "Co", "Co", "Co", "Co", "Co", "Co", "Co", "Co", "Co", "Co", "Co", "Co", "Co", "Co", "Co", "Co", "Co", "Co", "Co", "Co", "Co", "Co", "Co", "Co", "Co", "Co", "Co", "Co", "Co", "Co", "Co", "Co", "Co", "Co", "Co", "Co", "Co", "Co", "Co", "Co", "Co", "Co", "Co", "Co"], "cell": [[6.178, 2.140122, 0.0], [1.2356, 6.420366, 0.0], [1.2356, -3.56687, 24.167073]], "positions": [[3.270916, 3.42029, 21.162495], [8.241305, 4.883988, 19.163162], [3.285629, -0.877538, 21.168074], [2.052928, -1.615779, 19.159892], [4.485079, 1.275183, 21.169828], [3.202613, 0.477455, 19.208103], [5.729223, 3.399871, 21.154876], [4.460224, 2.710735, 19.164073], [5.749059, -0.840556, 21.167905], [5.85301, 4.828981, 19.207738], [7.001473, 1.278145, 21.153253], [5.699561, 0.669818, 19.21013], [8.203195, 3.440367, 21.153551], [6.979113, 2.705525, 19.186088], [0.80021, 0.566986, 1.020168], [8.216913, 4.845458, 23.182079], [2.038237, 2.713107, 0.964972], [2.033233, -1.576494, 23.182335], [3.275668, 4.841788, 0.964221], [3.268207, 0.563944, 23.155358], [4.515026, 6.993347, 0.959378], [4.505366, 2.709803, 23.182377], [4.50061, 2.705586, 0.964314], [4.50941, -1.575032, 23.15546], [5.733708, 4.85058, 0.959459], [5.7418, 0.569442, 23.155237], [6.979687, 6.97733, 0.959578], [6.977845, 2.705959, 23.17077], [0.804007, 0.569564, 5.219051], [5.697701, 1.971417, 2.941528], [2.043462, 2.828866, 4.981186], [0.804302, 2.047131, 2.942815], [3.375025, 4.785871, 4.980332], [2.063195, 4.196975, 2.987016], [3.38603, 0.612871, 4.979166], [3.316405, 6.246232, 2.942001], [4.405092, 2.653968, 4.979564], [3.205798, 1.98601, 2.987445], [5.652662, 4.923639, 4.977212], [4.54874, 4.081258, 2.987042], [6.963303, 6.872646, 4.975707], [5.743547, 6.274955, 2.969267], [1.173275, -1.859595, 15.144308], [5.954878, -0.046338, 17.088553], [4.692301, 3.605822, 15.146002], [3.275609, 3.422745, 17.11127], [6.981153, 2.710732, 15.119765], [5.614084, 2.495243, 17.132219], [3.098874, -0.319653, 15.128784], [1.674575, -0.504647, 17.128118], [6.606037, 5.143625, 15.130587], [3.872141, -1.43989, 17.086124], [2.724115, 2.105328, 15.145529], [7.477226, 4.001703, 17.128823], [5.063685, 1.168376, 15.130917], [3.705579, 1.058073, 17.088225], [2.370465, 4.51367, 11.155745], [5.924565, 0.058895, 13.139736], [4.67075, 3.660277, 11.155072], [3.274925, 3.423782, 13.132959], [6.980884, 2.71015, 11.147259], [5.561474, 2.51206, 13.101428], [3.108524, -0.326438, 11.167662], [1.684739, -0.560216, 13.101436], [6.604688, 5.154842, 11.167658], [5.213106, 4.951287, 13.139619], [2.781493, 2.095562, 11.155015], [1.341853, 1.898846, 13.101426], [5.051887, 1.161693, 11.167068], [3.62833, 0.981331, 13.139376], [2.338593, 4.555882, 7.06109], [7.13609, 6.533763, 9.081817], [4.722329, 3.660712, 7.064253], [3.272763, 3.422403, 9.035062], [0.80071, 0.566517, 7.621307], [5.451716, 2.493517, 9.237461], [4.293895, 6.013356, 7.065467], [1.752458, -0.646344, 9.237267], [6.694468, 5.149354, 7.065774], [5.27123, 4.941881, 9.082468], [2.754617, 2.044511, 7.066178], [1.378537, 1.998766, 9.238146], [5.006369, 1.240117, 7.064155], [3.589575, 0.931606, 9.08297]]}}], "run_times": ["r²SCAN lattice constants in the DFT code (2 atoms): 114 s on 16 vCPUs (AMD EPYC).", "r²SCAN equation of state in the DFT code (2 atoms): 35 s on 16 vCPUs (AMD EPYC).", "vibrations with the learned potential PET-OMat (96 atoms): 72 s on 16 vCPUs (AMD EPYC).", "search for sites, and vibrations, with the learned potential PET-OMat, 4 runs (80 to 96 atoms): 74 to 184 s each on 16 vCPUs (AMD EPYC, Intel Xeon).", "r²SCAN relaxation, 11 runs (80 to 96 atoms): 153 to 4,359 s each on 60 vCPUs (AMD EPYC, Intel Xeon).", "search for the boundary's structure with the learned potential PET-OMat, 3 runs (80 to 96 atoms): 78 to 117 s each on 16 vCPUs (Intel Xeon).", "r²SCAN relaxation (84 atoms): 2,105 s on 16 vCPUs (Intel Xeon)."]}